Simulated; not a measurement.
{"series": "XPS shifts: oxygen vacancies in amorphous InGaZnO₄", "what_changes": "the site", "about": "These values are gathered from the members' own records, and the series may have further members that aren't given here. A pair of members is compared in the methods that have both. The methods disagree on it if two put it in opposite orders, each by more than any stated margin, and it's otherwise too close to tell if one is within that margin. Signs are counted likewise. A percentage is null where the mean size is within the margin. Agreement between methods doesn't show that they're right.", "quantities": [{"quantity": "the change from the perfect film in the mean initial-state shift of the O within 4 Å of the defect at charge 0, in eV", "methods_and_checks": ["Plane-wave PAW DFT in VASP 6.6.1, with the potentials In_d, Ga_d_GW, Zn, O and H, at 450 eV, in a periodic amorphous cell of about 72 metal atoms, made self-consistent at the one k-point (¼, ¼, ¼). Each run begins with a rough one in PBEsol, which in a charged cell gives a BRMIX warning, as it starts from neutral atoms. Every run is a single point at a structure that r²SCAN relaxed in our DFT code, in a cell that a learned potential had quenched. A defect's structure is a minimum from a search about one site. It needn't be the lowest there, nor its charge the stable one. Its O are matched to the perfect film's by the least movement, which also names any vacant site, and a distance from the defect is from the nearest of that site and its H. r²SCAN and LAK are meta-GGAs, and HSE06 is a screened hybrid. A shift is a core electron's binding energy, as XPS sees it, less its element's mean in the perfect cell. An initial-state shift has no hole, and is that of the depth of r²SCAN's 1s level, for the metals too. A shift with the hole comes from the cost in total energy of taking an electron from one atom's O 1s, In 3d, Ga 2p or Zn 2p shell and out of the cell, while the valence electrons relax, without spin, and the atoms and the other core electrons are held. That cost less the 1s level's depth is set against its mean over eight O, or two atoms of that metal, drawn at random from the perfect cell, and the difference is added to the initial-state shift. A defect's cell is aligned with the perfect one on the levels of the half of the atoms that lie furthest from the defect. The atoms described are any hydroxyl's O, the nearest metal to any H on metal and, where electrons are trapped, the nearby metal or pair of metals whose spheres gain most s electrons in r²SCAN. Beside an H, those must also match the metals that hold the electrons in our DFT code. If that leaves no O or no metal, the most changed one is added, which is that within 4 Å whose 1s level the defect moves most, up or down. In, Ga and Zn count as bonded to O within 2.65, 2.35 and 2.5 Å, and to H within 2.45, 2.2 and 2.25, and H to O within 1.3. An initial-state shift can have the wrong sign beside a defect: in our first 450 or so defects, r²SCAN's hole added 0.4 to 1.0 eV at a hydroxyl, and took 0.3 to 1.0 eV from a metal with trapped electrons, 0.2 ± 0.1 from a hydride's metal and 0.1 ± 0.2 from an O beside a vacancy. The few drawn atoms leave the zero of the shifts with a hole unsure by about 0.04 eV, or 8% of a shift of 0.5 eV. In five defects' cells, a cutoff of 600 eV or four k-points moved r²SCAN's shifts by at most 0.01 eV, or 2% of their mean size. Between gases, such shifts were within about 5% of those of PySCF with all electrons, though each metal had only two or three gases. No larger cell was tried, and no second code has repeated a film. Against hydroxyls' measured O 1s shifts in eight crystalline hydroxides and oxyhydroxides, r²SCAN's were 14% (0.16 eV) off on average, mostly too small, which passes our bar of 25%. LAK's and HSE06's were 12% off. In amorphous InGaZnO₄, ZnGa₂O₄ and ZnAl₂O₄, seven separations of O 1s from a metal's line, less the same in that metal's own oxide, were 92% (0.23 eV) off in r²SCAN, which misses that bar, though the sources themselves scatter by 0.1 to 0.3 eV. The shifts of metal–metal bonds in GaSe and InSe had the right sign and were 33% too small, but are too few for a test. No shift at a vacancy or a hydride was checked."], "members": [{"member": "cell 1, site 119", "r²SCAN": 0.01}, {"member": "cell 1, site 157", "r²SCAN": 0.02}, {"member": "cell 1, site 162", "r²SCAN": 0.05}, {"member": "cell 1, site 77", "r²SCAN": -0.01}, {"member": "cell 1, site 81", "r²SCAN": 0.11}, {"member": "cell 1, site 94", "r²SCAN": 0.03}, {"member": "cell 1, site 97"}, {"member": "cell 1, site 98", "r²SCAN": -0.08}, {"member": "cell 2, site 100", "r²SCAN": 0.06}, {"member": "cell 2, site 132"}, {"member": "cell 2, site 134"}, {"member": "cell 2, site 136", "note": "Its form is shallow in r²SCAN, and may ionise in a larger cell. Its form leaves a lasting rearrangement of the film.", "r²SCAN": -0.17}, {"member": "cell 2, site 148", "r²SCAN": 0.11}, {"member": "cell 2, site 164", "r²SCAN": 0.06}, {"member": "cell 2, site 83"}, {"member": "cell 2, site 89", "r²SCAN": 0.03}, {"member": "cell 3, site 109", "note": "Its form is shallow in r²SCAN, and may ionise in a larger cell.", "r²SCAN": 0.04}, {"member": "cell 3, site 110", "r²SCAN": 0.03}, {"member": "cell 3, site 113", "note": "Its form leaves a lasting rearrangement of the film.", "r²SCAN": -0.07}, {"member": "cell 3, site 119", "r²SCAN": -0.08}, {"member": "cell 3, site 145", "note": "Its form leaves a lasting rearrangement of the film.", "r²SCAN": 0.03}, {"member": "cell 3, site 151", "r²SCAN": 0.0}, {"member": "cell 3, site 72", "r²SCAN": -0.07}, {"member": "cell 3, site 99", "r²SCAN": 0.05}, {"member": "cell 4, site 102", "r²SCAN": 0.02}, {"member": "cell 4, site 106", "r²SCAN": -0.03}, {"member": "cell 4, site 122", "r²SCAN": 0.06}, {"member": "cell 4, site 130", "r²SCAN": 0.04}, {"member": "cell 4, site 136", "note": "Its form is shallow in r²SCAN, and may ionise in a larger cell.", "r²SCAN": 0.11}, {"member": "cell 4, site 162", "note": "Its form leaves a lasting rearrangement of the film.", "r²SCAN": -0.03}, {"member": "cell 4, site 73", "r²SCAN": -0.02}, {"member": "cell 4, site 92", "r²SCAN": 0.09}, {"member": "cell 5, site 102", "r²SCAN": 0.03}, {"member": "cell 5, site 152", "note": "Its form is shallow in r²SCAN, and may ionise in a larger cell.", "r²SCAN": 0.06}, {"member": "cell 5, site 159", "r²SCAN": 0.07}, {"member": "cell 5, site 74", "r²SCAN": 0.07}, {"member": "cell 5, site 80", "r²SCAN": 0.18}, {"member": "cell 5, site 89", "note": "Its form leaves a lasting rearrangement of the film.", "r²SCAN": -0.09}, {"member": "cell 5, site 92", "r²SCAN": 0.0}, {"member": "cell 5, site 96", "r²SCAN": 0.07}, {"member": "cell 6, site 119", "r²SCAN": 0.06}, {"member": "cell 6, site 131", "r²SCAN": 0.09}, {"member": "cell 6, site 132", "r²SCAN": -0.04}, {"member": "cell 6, site 149", "r²SCAN": 0.09}, {"member": "cell 6, site 161", "note": "Its form is shallow in r²SCAN, and may ionise in a larger cell.", "r²SCAN": 0.08}, {"member": "cell 6, site 166", "r²SCAN": 0.07}, {"member": "cell 6, site 73", "note": "Its form is shallow in r²SCAN, and may ionise in a larger cell.", "r²SCAN": 0.08}, {"member": "cell 6, site 92", "r²SCAN": -0.05}, {"member": "cell 7, site 105", "r²SCAN": 0.05}, {"member": "cell 7, site 114", "r²SCAN": 0.04}, {"member": "cell 7, site 117", "r²SCAN": 0.06}, {"member": "cell 7, site 124", "r²SCAN": 0.0}, {"member": "cell 7, site 126", "r²SCAN": 0.07}, {"member": "cell 7, site 140", "r²SCAN": 0.12}, {"member": "cell 7, site 145"}, {"member": "cell 7, site 153", "r²SCAN": 0.11}, {"member": "cell 8, site 101", "r²SCAN": -0.01}, {"member": "cell 8, site 111", "note": "Its form leaves a lasting rearrangement of the film.", "r²SCAN": -0.17}, {"member": "cell 8, site 114", "r²SCAN": 0.02}, {"member": "cell 8, site 121", "r²SCAN": 0.07}, {"member": "cell 8, site 126", "note": "Its form leaves a lasting rearrangement of the film.", "r²SCAN": -0.1}, {"member": "cell 8, site 155", "r²SCAN": 0.09}, {"member": "cell 8, site 160", "r²SCAN": 0.06}, {"member": "cell 8, site 93", "r²SCAN": -0.05}]}, {"quantity": "the change from the perfect film in the number of the cell's O with an initial-state shift of over +0.8 eV at charge 0", "methods_and_checks": ["Plane-wave PAW DFT in VASP 6.6.1, with the potentials In_d, Ga_d_GW, Zn, O and H, at 450 eV, in a periodic amorphous cell of about 72 metal atoms, made self-consistent at the one k-point (¼, ¼, ¼). Each run begins with a rough one in PBEsol, which in a charged cell gives a BRMIX warning, as it starts from neutral atoms. Every run is a single point at a structure that r²SCAN relaxed in our DFT code, in a cell that a learned potential had quenched. A defect's structure is a minimum from a search about one site. It needn't be the lowest there, nor its charge the stable one. Its O are matched to the perfect film's by the least movement, which also names any vacant site, and a distance from the defect is from the nearest of that site and its H. r²SCAN and LAK are meta-GGAs, and HSE06 is a screened hybrid. A shift is a core electron's binding energy, as XPS sees it, less its element's mean in the perfect cell. An initial-state shift has no hole, and is that of the depth of r²SCAN's 1s level, for the metals too. A shift with the hole comes from the cost in total energy of taking an electron from one atom's O 1s, In 3d, Ga 2p or Zn 2p shell and out of the cell, while the valence electrons relax, without spin, and the atoms and the other core electrons are held. That cost less the 1s level's depth is set against its mean over eight O, or two atoms of that metal, drawn at random from the perfect cell, and the difference is added to the initial-state shift. A defect's cell is aligned with the perfect one on the levels of the half of the atoms that lie furthest from the defect. The atoms described are any hydroxyl's O, the nearest metal to any H on metal and, where electrons are trapped, the nearby metal or pair of metals whose spheres gain most s electrons in r²SCAN. Beside an H, those must also match the metals that hold the electrons in our DFT code. If that leaves no O or no metal, the most changed one is added, which is that within 4 Å whose 1s level the defect moves most, up or down. In, Ga and Zn count as bonded to O within 2.65, 2.35 and 2.5 Å, and to H within 2.45, 2.2 and 2.25, and H to O within 1.3. An initial-state shift can have the wrong sign beside a defect: in our first 450 or so defects, r²SCAN's hole added 0.4 to 1.0 eV at a hydroxyl, and took 0.3 to 1.0 eV from a metal with trapped electrons, 0.2 ± 0.1 from a hydride's metal and 0.1 ± 0.2 from an O beside a vacancy. The few drawn atoms leave the zero of the shifts with a hole unsure by about 0.04 eV, or 8% of a shift of 0.5 eV. In five defects' cells, a cutoff of 600 eV or four k-points moved r²SCAN's shifts by at most 0.01 eV, or 2% of their mean size. Between gases, such shifts were within about 5% of those of PySCF with all electrons, though each metal had only two or three gases. No larger cell was tried, and no second code has repeated a film. Against hydroxyls' measured O 1s shifts in eight crystalline hydroxides and oxyhydroxides, r²SCAN's were 14% (0.16 eV) off on average, mostly too small, which passes our bar of 25%. LAK's and HSE06's were 12% off. In amorphous InGaZnO₄, ZnGa₂O₄ and ZnAl₂O₄, seven separations of O 1s from a metal's line, less the same in that metal's own oxide, were 92% (0.23 eV) off in r²SCAN, which misses that bar, though the sources themselves scatter by 0.1 to 0.3 eV. The shifts of metal–metal bonds in GaSe and InSe had the right sign and were 33% too small, but are too few for a test. No shift at a vacancy or a hydride was checked."], "members": [{"member": "cell 1, site 119", "r²SCAN": -1.0}, {"member": "cell 1, site 157", "r²SCAN": 0.0}, {"member": "cell 1, site 162", "r²SCAN": 1.0}, {"member": "cell 1, site 77", "r²SCAN": -1.0}, {"member": "cell 1, site 81", "r²SCAN": -1.0}, {"member": "cell 1, site 94", "r²SCAN": -1.0}, {"member": "cell 1, site 97", "r²SCAN": 0.0}, {"member": "cell 1, site 98", "r²SCAN": 0.0}, {"member": "cell 2, site 100", "r²SCAN": 1.0}, {"member": "cell 2, site 132", "r²SCAN": 1.0}, {"member": "cell 2, site 134", "r²SCAN": 2.0}, {"member": "cell 2, site 136", "note": "Its form is shallow in r²SCAN, and may ionise in a larger cell. Its form leaves a lasting rearrangement of the film.", "r²SCAN": 0.0}, {"member": "cell 2, site 148", "r²SCAN": 1.0}, {"member": "cell 2, site 164", "r²SCAN": 0.0}, {"member": "cell 2, site 83", "r²SCAN": 0.0}, {"member": "cell 2, site 89", "r²SCAN": 0.0}, {"member": "cell 3, site 109", "note": "Its form is shallow in r²SCAN, and may ionise in a larger cell.", "r²SCAN": 0.0}, {"member": "cell 3, site 110", "r²SCAN": 0.0}, {"member": "cell 3, site 113", "note": "Its form leaves a lasting rearrangement of the film.", "r²SCAN": -2.0}, {"member": "cell 3, site 119", "r²SCAN": 2.0}, {"member": "cell 3, site 145", "note": "Its form leaves a lasting rearrangement of the film.", "r²SCAN": 1.0}, {"member": "cell 3, site 151", "r²SCAN": 1.0}, {"member": "cell 3, site 72", "r²SCAN": 0.0}, {"member": "cell 3, site 99", "r²SCAN": 0.0}, {"member": "cell 4, site 102", "r²SCAN": 2.0}, {"member": "cell 4, site 106", "r²SCAN": 1.0}, {"member": "cell 4, site 122", "r²SCAN": 1.0}, {"member": "cell 4, site 130", "r²SCAN": 2.0}, {"member": "cell 4, site 136", "note": "Its form is shallow in r²SCAN, and may ionise in a larger cell.", "r²SCAN": 0.0}, {"member": "cell 4, site 162", "note": "Its form leaves a lasting rearrangement of the film.", "r²SCAN": 3.0}, {"member": "cell 4, site 73", "r²SCAN": 0.0}, {"member": "cell 4, site 92", "r²SCAN": 0.0}, {"member": "cell 5, site 102", "r²SCAN": 0.0}, {"member": "cell 5, site 152", "note": "Its form is shallow in r²SCAN, and may ionise in a larger cell.", "r²SCAN": 0.0}, {"member": "cell 5, site 159", "r²SCAN": 0.0}, {"member": "cell 5, site 74", "r²SCAN": 0.0}, {"member": "cell 5, site 80", "r²SCAN": 1.0}, {"member": "cell 5, site 89", "note": "Its form leaves a lasting rearrangement of the film.", "r²SCAN": 1.0}, {"member": "cell 5, site 92", "r²SCAN": 0.0}, {"member": "cell 5, site 96", "r²SCAN": 1.0}, {"member": "cell 6, site 119", "r²SCAN": 0.0}, {"member": "cell 6, site 131", "r²SCAN": 1.0}, {"member": "cell 6, site 132", "r²SCAN": 1.0}, {"member": "cell 6, site 149", "r²SCAN": 0.0}, {"member": "cell 6, site 161", "note": "Its form is shallow in r²SCAN, and may ionise in a larger cell.", "r²SCAN": 0.0}, {"member": "cell 6, site 166", "r²SCAN": 2.0}, {"member": "cell 6, site 73", "note": "Its form is shallow in r²SCAN, and may ionise in a larger cell.", "r²SCAN": 0.0}, {"member": "cell 6, site 92", "r²SCAN": 1.0}, {"member": "cell 7, site 105", "r²SCAN": -1.0}, {"member": "cell 7, site 114", "r²SCAN": 1.0}, {"member": "cell 7, site 117", "r²SCAN": 0.0}, {"member": "cell 7, site 124", "r²SCAN": -1.0}, {"member": "cell 7, site 126", "r²SCAN": 0.0}, {"member": "cell 7, site 140", "r²SCAN": 2.0}, {"member": "cell 7, site 145", "r²SCAN": 0.0}, {"member": "cell 7, site 153", "r²SCAN": -1.0}, {"member": "cell 8, site 101", "r²SCAN": 1.0}, {"member": "cell 8, site 111", "note": "Its form leaves a lasting rearrangement of the film.", "r²SCAN": 0.0}, {"member": "cell 8, site 114", "r²SCAN": 0.0}, {"member": "cell 8, site 121", "r²SCAN": 0.0}, {"member": "cell 8, site 126", "note": "Its form leaves a lasting rearrangement of the film.", "r²SCAN": 2.0}, {"member": "cell 8, site 155", "r²SCAN": 0.0}, {"member": "cell 8, site 160", "r²SCAN": 0.0}, {"member": "cell 8, site 93", "r²SCAN": 0.0}]}, {"quantity": "the change from the perfect film in the mean initial-state shift of the O within 4 Å of the defect at charge +2, in eV", "methods_and_checks": ["Plane-wave PAW DFT in VASP 6.6.1, with the potentials In_d, Ga_d_GW, Zn, O and H, at 450 eV, in a periodic amorphous cell of about 72 metal atoms, made self-consistent at the one k-point (¼, ¼, ¼). Each run begins with a rough one in PBEsol, which in a charged cell gives a BRMIX warning, as it starts from neutral atoms. Every run is a single point at a structure that r²SCAN relaxed in our DFT code, in a cell that a learned potential had quenched. A defect's structure is a minimum from a search about one site. It needn't be the lowest there, nor its charge the stable one. Its O are matched to the perfect film's by the least movement, which also names any vacant site, and a distance from the defect is from the nearest of that site and its H. r²SCAN and LAK are meta-GGAs, and HSE06 is a screened hybrid. A shift is a core electron's binding energy, as XPS sees it, less its element's mean in the perfect cell. An initial-state shift has no hole, and is that of the depth of r²SCAN's 1s level, for the metals too. A shift with the hole comes from the cost in total energy of taking an electron from one atom's O 1s, In 3d, Ga 2p or Zn 2p shell and out of the cell, while the valence electrons relax, without spin, and the atoms and the other core electrons are held. That cost less the 1s level's depth is set against its mean over eight O, or two atoms of that metal, drawn at random from the perfect cell, and the difference is added to the initial-state shift. A defect's cell is aligned with the perfect one on the levels of the half of the atoms that lie furthest from the defect. The atoms described are any hydroxyl's O, the nearest metal to any H on metal and, where electrons are trapped, the nearby metal or pair of metals whose spheres gain most s electrons in r²SCAN. Beside an H, those must also match the metals that hold the electrons in our DFT code. If that leaves no O or no metal, the most changed one is added, which is that within 4 Å whose 1s level the defect moves most, up or down. In, Ga and Zn count as bonded to O within 2.65, 2.35 and 2.5 Å, and to H within 2.45, 2.2 and 2.25, and H to O within 1.3. An initial-state shift can have the wrong sign beside a defect: in our first 450 or so defects, r²SCAN's hole added 0.4 to 1.0 eV at a hydroxyl, and took 0.3 to 1.0 eV from a metal with trapped electrons, 0.2 ± 0.1 from a hydride's metal and 0.1 ± 0.2 from an O beside a vacancy. The few drawn atoms leave the zero of the shifts with a hole unsure by about 0.04 eV, or 8% of a shift of 0.5 eV. In five defects' cells, a cutoff of 600 eV or four k-points moved r²SCAN's shifts by at most 0.01 eV, or 2% of their mean size. Between gases, such shifts were within about 5% of those of PySCF with all electrons, though each metal had only two or three gases. No larger cell was tried, and no second code has repeated a film. Against hydroxyls' measured O 1s shifts in eight crystalline hydroxides and oxyhydroxides, r²SCAN's were 14% (0.16 eV) off on average, mostly too small, which passes our bar of 25%. LAK's and HSE06's were 12% off. In amorphous InGaZnO₄, ZnGa₂O₄ and ZnAl₂O₄, seven separations of O 1s from a metal's line, less the same in that metal's own oxide, were 92% (0.23 eV) off in r²SCAN, which misses that bar, though the sources themselves scatter by 0.1 to 0.3 eV. The shifts of metal–metal bonds in GaSe and InSe had the right sign and were 33% too small, but are too few for a test. No shift at a vacancy or a hydride was checked."], "members": [{"member": "cell 1, site 119", "r²SCAN": 0.29}, {"member": "cell 1, site 157", "note": "Its form lies over another that a wider search found at its site.", "r²SCAN": 0.16}, {"member": "cell 1, site 157, from a later search", "r²SCAN": 0.12}, {"member": "cell 1, site 162", "note": "Its form leaves a lasting rearrangement of the film."}, {"member": "cell 1, site 77"}, {"member": "cell 1, site 81"}, {"member": "cell 1, site 94", "r²SCAN": 0.06}, {"member": "cell 1, site 97"}, {"member": "cell 1, site 98", "note": "Its form leaves a lasting rearrangement of the film.", "r²SCAN": 0.18}, {"member": "cell 2, site 100", "r²SCAN": 0.3}, {"member": "cell 2, site 132"}, {"member": "cell 2, site 134", "note": "Its form lies over another that a wider search found at its site.", "r²SCAN": 0.2}, {"member": "cell 2, site 136", "note": "Its form leaves a lasting rearrangement of the film.", "r²SCAN": 0.02}, {"member": "cell 2, site 148", "r²SCAN": 0.17}, {"member": "cell 2, site 164", "r²SCAN": 0.12}, {"member": "cell 2, site 83", "note": "Its form leaves a lasting rearrangement of the film.", "r²SCAN": 0.05}, {"member": "cell 2, site 89"}, {"member": "cell 3, site 109", "r²SCAN": 0.4}, {"member": "cell 3, site 110", "note": "Its form leaves a lasting rearrangement of the film.", "r²SCAN": 0.1}, {"member": "cell 3, site 113", "note": "Its form leaves a lasting rearrangement of the film.", "r²SCAN": -0.09}, {"member": "cell 3, site 119", "note": "Its form leaves a lasting rearrangement of the film."}, {"member": "cell 3, site 145", "r²SCAN": 0.01}, {"member": "cell 3, site 151", "note": "Its form leaves a lasting rearrangement of the film.", "r²SCAN": -0.05}, {"member": "cell 3, site 72", "r²SCAN": 0.06}, {"member": "cell 3, site 99", "note": "Its form lies over another that a wider search found at its site."}, {"member": "cell 3, site 99, from a later search", "note": "Its form lies over another that a wider search found at its site.", "r²SCAN": 0.11}, {"member": "cell 3, site 99, from a still later search", "r²SCAN": 0.07}, {"member": "cell 4, site 102", "r²SCAN": -0.09}, {"member": "cell 4, site 106", "r²SCAN": 0.17}, {"member": "cell 4, site 122", "note": "Its form lies over another that a wider search found at its site.", "r²SCAN": 0.16}, {"r²SCAN": 0.4}, {"member": "cell 4, site 130", "r²SCAN": 0.29}, {"member": "cell 4, site 136", "note": "Its form leaves a lasting rearrangement of the film."}, {"member": "cell 4, site 162"}, {"member": "cell 4, site 73"}, {"member": "cell 4, site 92"}, {"member": "cell 5, site 102", "note": "Its form leaves a lasting rearrangement of the film.", "r²SCAN": 0.06}, {"member": "cell 5, site 152", "r²SCAN": 0.26}, {"member": "cell 5, site 159"}, {"member": "cell 5, site 74", "r²SCAN": 0.36}, {"member": "cell 5, site 80", "r²SCAN": 0.44}, {"member": "cell 5, site 89", "note": "Its form leaves a lasting rearrangement of the film.", "r²SCAN": 0.16}, {"member": "cell 5, site 92", "r²SCAN": 0.16}, {"member": "cell 5, site 96"}, {"member": "cell 6, site 119", "r²SCAN": 0.3}, {"member": "cell 6, site 131", "r²SCAN": 0.29}, {"member": "cell 6, site 132", "note": "Its form lies over another that a wider search found at its site.", "r²SCAN": 0.11}, {"r²SCAN": 0.21}, {"member": "cell 6, site 149", "note": "Its form leaves a lasting rearrangement of the film."}, {"member": "cell 6, site 161", "r²SCAN": 0.26}, {"member": "cell 6, site 166", "note": "Its form lies over another that a wider search found at its site.", "r²SCAN": 0.16}, {"member": "cell 6, site 73"}, {"member": "cell 6, site 92", "note": "Its form leaves a lasting rearrangement of the film. Its form lies over another that a wider search found at its site.", "r²SCAN": 0.09}, {"member": "cell 6, site 92, from a later search", "note": "Its form lies over another that a wider search found at its site.", "r²SCAN": 0.18}, {"member": "cell 6, site 92, from a still later search"}, {"member": "cell 7, site 105"}, {"member": "cell 7, site 114", "r²SCAN": 0.22}, {"member": "cell 7, site 117", "note": "Its form leaves a lasting rearrangement of the film.", "r²SCAN": -0.1}, {"member": "cell 7, site 124", "r²SCAN": 0.41}, {"member": "cell 7, site 126", "note": "Its form lies over another that a wider search found at its site.", "r²SCAN": 0.14}, {"member": "cell 7, site 140"}, {"member": "cell 7, site 145", "note": "Its form leaves a lasting rearrangement of the film."}, {"member": "cell 7, site 153", "r²SCAN": 0.02}, {"member": "cell 8, site 101"}, {"member": "cell 8, site 111", "note": "Its form leaves a lasting rearrangement of the film.", "r²SCAN": 0.17}, {"member": "cell 8, site 114", "note": "Its form leaves a lasting rearrangement of the film.", "r²SCAN": -0.18}, {"member": "cell 8, site 121", "note": "Its form lies over another that a wider search found at its site.", "r²SCAN": 0.16}, {"member": "cell 8, site 126", "note": "Its form leaves a lasting rearrangement of the film."}, {"member": "cell 8, site 155", "r²SCAN": 0.43}, {"member": "cell 8, site 160", "note": "Its form leaves a lasting rearrangement of the film.", "r²SCAN": 0.38}, {"member": "cell 8, site 93", "note": "Its form lies over another that a wider search found at its site.", "r²SCAN": 0.42}]}, {"quantity": "the change from the perfect film in the number of the cell's O with an initial-state shift of over +0.8 eV at charge +2", "methods_and_checks": ["Plane-wave PAW DFT in VASP 6.6.1, with the potentials In_d, Ga_d_GW, Zn, O and H, at 450 eV, in a periodic amorphous cell of about 72 metal atoms, made self-consistent at the one k-point (¼, ¼, ¼). Each run begins with a rough one in PBEsol, which in a charged cell gives a BRMIX warning, as it starts from neutral atoms. Every run is a single point at a structure that r²SCAN relaxed in our DFT code, in a cell that a learned potential had quenched. A defect's structure is a minimum from a search about one site. It needn't be the lowest there, nor its charge the stable one. Its O are matched to the perfect film's by the least movement, which also names any vacant site, and a distance from the defect is from the nearest of that site and its H. r²SCAN and LAK are meta-GGAs, and HSE06 is a screened hybrid. A shift is a core electron's binding energy, as XPS sees it, less its element's mean in the perfect cell. An initial-state shift has no hole, and is that of the depth of r²SCAN's 1s level, for the metals too. A shift with the hole comes from the cost in total energy of taking an electron from one atom's O 1s, In 3d, Ga 2p or Zn 2p shell and out of the cell, while the valence electrons relax, without spin, and the atoms and the other core electrons are held. That cost less the 1s level's depth is set against its mean over eight O, or two atoms of that metal, drawn at random from the perfect cell, and the difference is added to the initial-state shift. A defect's cell is aligned with the perfect one on the levels of the half of the atoms that lie furthest from the defect. The atoms described are any hydroxyl's O, the nearest metal to any H on metal and, where electrons are trapped, the nearby metal or pair of metals whose spheres gain most s electrons in r²SCAN. Beside an H, those must also match the metals that hold the electrons in our DFT code. If that leaves no O or no metal, the most changed one is added, which is that within 4 Å whose 1s level the defect moves most, up or down. In, Ga and Zn count as bonded to O within 2.65, 2.35 and 2.5 Å, and to H within 2.45, 2.2 and 2.25, and H to O within 1.3. An initial-state shift can have the wrong sign beside a defect: in our first 450 or so defects, r²SCAN's hole added 0.4 to 1.0 eV at a hydroxyl, and took 0.3 to 1.0 eV from a metal with trapped electrons, 0.2 ± 0.1 from a hydride's metal and 0.1 ± 0.2 from an O beside a vacancy. The few drawn atoms leave the zero of the shifts with a hole unsure by about 0.04 eV, or 8% of a shift of 0.5 eV. In five defects' cells, a cutoff of 600 eV or four k-points moved r²SCAN's shifts by at most 0.01 eV, or 2% of their mean size. Between gases, such shifts were within about 5% of those of PySCF with all electrons, though each metal had only two or three gases. No larger cell was tried, and no second code has repeated a film. Against hydroxyls' measured O 1s shifts in eight crystalline hydroxides and oxyhydroxides, r²SCAN's were 14% (0.16 eV) off on average, mostly too small, which passes our bar of 25%. LAK's and HSE06's were 12% off. In amorphous InGaZnO₄, ZnGa₂O₄ and ZnAl₂O₄, seven separations of O 1s from a metal's line, less the same in that metal's own oxide, were 92% (0.23 eV) off in r²SCAN, which misses that bar, though the sources themselves scatter by 0.1 to 0.3 eV. The shifts of metal–metal bonds in GaSe and InSe had the right sign and were 33% too small, but are too few for a test. No shift at a vacancy or a hydride was checked."], "members": [{"member": "cell 1, site 119", "r²SCAN": 3.0}, {"member": "cell 1, site 157", "note": "Its form lies over another that a wider search found at its site.", "r²SCAN": 1.0}, {"member": "cell 1, site 157, from a later search", "r²SCAN": 2.0}, {"member": "cell 1, site 162", "note": "Its form leaves a lasting rearrangement of the film.", "r²SCAN": 1.0}, {"member": "cell 1, site 77", "r²SCAN": -1.0}, {"member": "cell 1, site 81", "r²SCAN": 3.0}, {"member": "cell 1, site 94", "r²SCAN": 2.0}, {"member": "cell 1, site 97", "r²SCAN": 1.0}, {"member": "cell 1, site 98", "note": "Its form leaves a lasting rearrangement of the film.", "r²SCAN": 2.0}, {"member": "cell 2, site 100", "r²SCAN": 1.0}, {"member": "cell 2, site 132", "r²SCAN": 1.0}, {"member": "cell 2, site 134", "note": "Its form lies over another that a wider search found at its site.", "r²SCAN": 1.0}, {"member": "cell 2, site 136", "note": "Its form leaves a lasting rearrangement of the film.", "r²SCAN": 0.0}, {"member": "cell 2, site 148", "r²SCAN": 3.0}, {"member": "cell 2, site 164", "r²SCAN": 2.0}, {"member": "cell 2, site 83", "note": "Its form leaves a lasting rearrangement of the film.", "r²SCAN": 3.0}, {"member": "cell 2, site 89", "r²SCAN": 1.0}, {"member": "cell 3, site 109", "r²SCAN": 2.0}, {"member": "cell 3, site 110", "note": "Its form leaves a lasting rearrangement of the film.", "r²SCAN": 1.0}, {"member": "cell 3, site 113", "note": "Its form leaves a lasting rearrangement of the film.", "r²SCAN": -2.0}, {"member": "cell 3, site 119", "note": "Its form leaves a lasting rearrangement of the film.", "r²SCAN": 4.0}, {"member": "cell 3, site 145", "r²SCAN": 1.0}, {"member": "cell 3, site 151", "note": "Its form leaves a lasting rearrangement of the film.", "r²SCAN": 0.0}, {"member": "cell 3, site 72", "r²SCAN": 1.0}, {"member": "cell 3, site 99", "note": "Its form lies over another that a wider search found at its site.", "r²SCAN": 2.0}, {"member": "cell 3, site 99, from a later search", "note": "Its form lies over another that a wider search found at its site.", "r²SCAN": 1.0}, {"member": "cell 3, site 99, from a still later search", "r²SCAN": -1.0}, {"member": "cell 4, site 102", "r²SCAN": 1.0}, {"member": "cell 4, site 106", "r²SCAN": 3.0}, {"member": "cell 4, site 122", "note": "Its form lies over another that a wider search found at its site.", "r²SCAN": 2.0}, {"r²SCAN": 3.0}, {"member": "cell 4, site 130", "r²SCAN": 3.0}, {"member": "cell 4, site 136", "note": "Its form leaves a lasting rearrangement of the film.", "r²SCAN": 0.0}, {"member": "cell 4, site 162", "r²SCAN": 0.0}, {"member": "cell 4, site 73", "r²SCAN": 1.0}, {"member": "cell 4, site 92", "r²SCAN": 3.0}, {"member": "cell 5, site 102", "note": "Its form leaves a lasting rearrangement of the film.", "r²SCAN": 2.0}, {"member": "cell 5, site 152", "r²SCAN": 2.0}, {"member": "cell 5, site 159", "r²SCAN": 1.0}, {"member": "cell 5, site 74", "r²SCAN": 1.0}, {"member": "cell 5, site 80", "r²SCAN": 1.0}, {"member": "cell 5, site 89", "note": "Its form leaves a lasting rearrangement of the film.", "r²SCAN": 1.0}, {"member": "cell 5, site 92", "r²SCAN": 1.0}, {"member": "cell 5, site 96", "r²SCAN": 2.0}, {"member": "cell 6, site 119", "r²SCAN": 1.0}, {"member": "cell 6, site 131", "r²SCAN": 3.0}, {"member": "cell 6, site 132", "note": "Its form lies over another that a wider search found at its site.", "r²SCAN": 1.0}, {"r²SCAN": 0.0}, {"member": "cell 6, site 149", "note": "Its form leaves a lasting rearrangement of the film.", "r²SCAN": 2.0}, {"member": "cell 6, site 161", "r²SCAN": 2.0}, {"member": "cell 6, site 166", "note": "Its form lies over another that a wider search found at its site.", "r²SCAN": 0.0}, {"member": "cell 6, site 73", "r²SCAN": 2.0}, {"member": "cell 6, site 92", "note": "Its form leaves a lasting rearrangement of the film. Its form lies over another that a wider search found at its site.", "r²SCAN": 2.0}, {"member": "cell 6, site 92, from a later search", "note": "Its form lies over another that a wider search found at its site.", "r²SCAN": 1.0}, {"member": "cell 6, site 92, from a still later search", "r²SCAN": 6.0}, {"member": "cell 7, site 105", "r²SCAN": 2.0}, {"member": "cell 7, site 114", "r²SCAN": 2.0}, {"member": "cell 7, site 117", "note": "Its form leaves a lasting rearrangement of the film.", "r²SCAN": 0.0}, {"member": "cell 7, site 124", "r²SCAN": 1.0}, {"member": "cell 7, site 126", "note": "Its form lies over another that a wider search found at its site.", "r²SCAN": 2.0}, {"member": "cell 7, site 140", "r²SCAN": 0.0}, {"member": "cell 7, site 145", "note": "Its form leaves a lasting rearrangement of the film.", "r²SCAN": 1.0}, {"member": "cell 7, site 153", "r²SCAN": 2.0}, {"member": "cell 8, site 101", "r²SCAN": 1.0}, {"member": "cell 8, site 111", "note": "Its form leaves a lasting rearrangement of the film.", "r²SCAN": 2.0}, {"member": "cell 8, site 114", "note": "Its form leaves a lasting rearrangement of the film.", "r²SCAN": 0.0}, {"member": "cell 8, site 121", "note": "Its form lies over another that a wider search found at its site.", "r²SCAN": 1.0}, {"member": "cell 8, site 126", "note": "Its form leaves a lasting rearrangement of the film.", "r²SCAN": 1.0}, {"member": "cell 8, site 155", "r²SCAN": 2.0}, {"member": "cell 8, site 160", "note": "Its form leaves a lasting rearrangement of the film.", "r²SCAN": 0.0}, {"member": "cell 8, site 93", "note": "Its form lies over another that a wider search found at its site.", "r²SCAN": 2.0}]}, {"quantity": "the In 3d shift of the most changed metal within 4 Å at charge +2, with the hole, in eV", "methods_and_checks": ["Plane-wave PAW DFT in VASP 6.6.1, with the potentials In_d, Ga_d_GW, Zn, O and H, at 450 eV, in a periodic amorphous cell of about 72 metal atoms, made self-consistent at the one k-point (¼, ¼, ¼). Each run begins with a rough one in PBEsol, which in a charged cell gives a BRMIX warning, as it starts from neutral atoms. Every run is a single point at a structure that r²SCAN relaxed in our DFT code, in a cell that a learned potential had quenched. A defect's structure is a minimum from a search about one site. It needn't be the lowest there, nor its charge the stable one. Its O are matched to the perfect film's by the least movement, which also names any vacant site, and a distance from the defect is from the nearest of that site and its H. r²SCAN and LAK are meta-GGAs, and HSE06 is a screened hybrid. A shift is a core electron's binding energy, as XPS sees it, less its element's mean in the perfect cell. An initial-state shift has no hole, and is that of the depth of r²SCAN's 1s level, for the metals too. A shift with the hole comes from the cost in total energy of taking an electron from one atom's O 1s, In 3d, Ga 2p or Zn 2p shell and out of the cell, while the valence electrons relax, without spin, and the atoms and the other core electrons are held. That cost less the 1s level's depth is set against its mean over eight O, or two atoms of that metal, drawn at random from the perfect cell, and the difference is added to the initial-state shift. A defect's cell is aligned with the perfect one on the levels of the half of the atoms that lie furthest from the defect. The atoms described are any hydroxyl's O, the nearest metal to any H on metal and, where electrons are trapped, the nearby metal or pair of metals whose spheres gain most s electrons in r²SCAN. Beside an H, those must also match the metals that hold the electrons in our DFT code. If that leaves no O or no metal, the most changed one is added, which is that within 4 Å whose 1s level the defect moves most, up or down. In, Ga and Zn count as bonded to O within 2.65, 2.35 and 2.5 Å, and to H within 2.45, 2.2 and 2.25, and H to O within 1.3. An initial-state shift can have the wrong sign beside a defect: in our first 450 or so defects, r²SCAN's hole added 0.4 to 1.0 eV at a hydroxyl, and took 0.3 to 1.0 eV from a metal with trapped electrons, 0.2 ± 0.1 from a hydride's metal and 0.1 ± 0.2 from an O beside a vacancy. The few drawn atoms leave the zero of the shifts with a hole unsure by about 0.04 eV, or 8% of a shift of 0.5 eV. In five defects' cells, a cutoff of 600 eV or four k-points moved r²SCAN's shifts by at most 0.01 eV, or 2% of their mean size. Between gases, such shifts were within about 5% of those of PySCF with all electrons, though each metal had only two or three gases. No larger cell was tried, and no second code has repeated a film. Against hydroxyls' measured O 1s shifts in eight crystalline hydroxides and oxyhydroxides, r²SCAN's were 14% (0.16 eV) off on average, mostly too small, which passes our bar of 25%. LAK's and HSE06's were 12% off. In amorphous InGaZnO₄, ZnGa₂O₄ and ZnAl₂O₄, seven separations of O 1s from a metal's line, less the same in that metal's own oxide, were 92% (0.23 eV) off in r²SCAN, which misses that bar, though the sources themselves scatter by 0.1 to 0.3 eV. The shifts of metal–metal bonds in GaSe and InSe had the right sign and were 33% too small, but are too few for a test. No shift at a vacancy or a hydride was checked."], "members": [{"r²SCAN": 0.71, "LAK": 0.71, "HSE06": 0.77}, {"note": "Its form leaves a lasting rearrangement of the film."}, {"member": "cell 1, site 94, In 13 (5 O)", "HSE06": 0.3}, {"member": "cell 1, site 97, In 6 (5 O)", "r²SCAN": 0.5, "LAK": 0.5, "HSE06": 0.53}, {"member": "cell 2, site 134, In 16 (5 O)", "note": "Its form lies over another that a wider search found at its site.", "r²SCAN": 0.48, "LAK": 0.5}, {"member": "cell 2, site 148, In 13 (5 O)", "r²SCAN": 0.5, "LAK": 0.51, "HSE06": 0.56}, {"r²SCAN": 0.2}, {"member": "cell 3, site 113, In 7 (5 O)", "note": "Its form leaves a lasting rearrangement of the film.", "r²SCAN": -0.17, "LAK": -0.18}, {"note": "Its form leaves a lasting rearrangement of the film.", "HSE06": 0.9}, {"member": "cell 3, site 99, from a later search, In 17 (5 O)", "note": "Its form lies over another that a wider search found at its site.", "r²SCAN": 0.11, "HSE06": 0.14}, {"LAK": 0.67, "HSE06": 0.72}, {"member": "cell 4, site 136, In 17 (4 O)", "note": "Its form leaves a lasting rearrangement of the film.", "r²SCAN": 0.43, "LAK": 0.47, "HSE06": 0.47}, {"member": "cell 4, site 73, In 5 (4 O)", "HSE06": 0.36}, {"member": "cell 4, site 92, In 10 (5 O)", "r²SCAN": 0.46, "LAK": 0.48, "HSE06": 0.51}, {"member": "cell 5, site 159, In 15 (4 O)", "LAK": 0.21}, {"member": "cell 5, site 80, In 21 (4 O)", "r²SCAN": 0.66, "HSE06": 0.74}, {"member": "cell 5, site 92, In 23 (5 O)", "r²SCAN": 0.74, "LAK": 0.77, "HSE06": 0.8}, {"r²SCAN": 0.4, "HSE06": 0.48}, {"member": "cell 6, site 149, In 4 (5 O)", "note": "Its form leaves a lasting rearrangement of the film.", "LAK": 0.4, "HSE06": 0.42}, {"member": "cell 6, site 161, In 22 (5 O)", "r²SCAN": 0.43, "HSE06": 0.47}, {"member": "cell 6, site 166, In 12 (5 O)", "note": "Its form lies over another that a wider search found at its site.", "r²SCAN": 0.11, "LAK": 0.1}, {"member": "cell 6, site 92, from a still later search, In 14 (5 O)", "r²SCAN": 0.37, "LAK": 0.36, "HSE06": 0.42}, {"member": "cell 7, site 140, In 19 (5 O)", "r²SCAN": 0.09, "LAK": 0.08, "HSE06": 0.09}, {"member": "cell 8, site 155, In 8 (5 O)", "r²SCAN": 0.61, "LAK": 0.62}]}, {"quantity": "the In 3d shift of a metal with a share of the trapped electrons at charge 0, with the hole, in eV", "methods_and_checks": ["Plane-wave PAW DFT in VASP 6.6.1, with the potentials In_d, Ga_d_GW, Zn, O and H, at 450 eV, in a periodic amorphous cell of about 72 metal atoms, made self-consistent at the one k-point (¼, ¼, ¼). Each run begins with a rough one in PBEsol, which in a charged cell gives a BRMIX warning, as it starts from neutral atoms. Every run is a single point at a structure that r²SCAN relaxed in our DFT code, in a cell that a learned potential had quenched. A defect's structure is a minimum from a search about one site. It needn't be the lowest there, nor its charge the stable one. Its O are matched to the perfect film's by the least movement, which also names any vacant site, and a distance from the defect is from the nearest of that site and its H. r²SCAN and LAK are meta-GGAs, and HSE06 is a screened hybrid. A shift is a core electron's binding energy, as XPS sees it, less its element's mean in the perfect cell. An initial-state shift has no hole, and is that of the depth of r²SCAN's 1s level, for the metals too. A shift with the hole comes from the cost in total energy of taking an electron from one atom's O 1s, In 3d, Ga 2p or Zn 2p shell and out of the cell, while the valence electrons relax, without spin, and the atoms and the other core electrons are held. That cost less the 1s level's depth is set against its mean over eight O, or two atoms of that metal, drawn at random from the perfect cell, and the difference is added to the initial-state shift. A defect's cell is aligned with the perfect one on the levels of the half of the atoms that lie furthest from the defect. The atoms described are any hydroxyl's O, the nearest metal to any H on metal and, where electrons are trapped, the nearby metal or pair of metals whose spheres gain most s electrons in r²SCAN. Beside an H, those must also match the metals that hold the electrons in our DFT code. If that leaves no O or no metal, the most changed one is added, which is that within 4 Å whose 1s level the defect moves most, up or down. In, Ga and Zn count as bonded to O within 2.65, 2.35 and 2.5 Å, and to H within 2.45, 2.2 and 2.25, and H to O within 1.3. An initial-state shift can have the wrong sign beside a defect: in our first 450 or so defects, r²SCAN's hole added 0.4 to 1.0 eV at a hydroxyl, and took 0.3 to 1.0 eV from a metal with trapped electrons, 0.2 ± 0.1 from a hydride's metal and 0.1 ± 0.2 from an O beside a vacancy. The few drawn atoms leave the zero of the shifts with a hole unsure by about 0.04 eV, or 8% of a shift of 0.5 eV. In five defects' cells, a cutoff of 600 eV or four k-points moved r²SCAN's shifts by at most 0.01 eV, or 2% of their mean size. Between gases, such shifts were within about 5% of those of PySCF with all electrons, though each metal had only two or three gases. No larger cell was tried, and no second code has repeated a film. Against hydroxyls' measured O 1s shifts in eight crystalline hydroxides and oxyhydroxides, r²SCAN's were 14% (0.16 eV) off on average, mostly too small, which passes our bar of 25%. LAK's and HSE06's were 12% off. In amorphous InGaZnO₄, ZnGa₂O₄ and ZnAl₂O₄, seven separations of O 1s from a metal's line, less the same in that metal's own oxide, were 92% (0.23 eV) off in r²SCAN, which misses that bar, though the sources themselves scatter by 0.1 to 0.3 eV. The shifts of metal–metal bonds in GaSe and InSe had the right sign and were 33% too small, but are too few for a test. No shift at a vacancy or a hydride was checked."], "members": [{"r²SCAN": -0.17}, {"LAK": -0.74, "HSE06": -0.78}, {"r²SCAN": -0.47, "LAK": -0.51}, {"member": "cell 1, site 77, In 7 (2 O)", "LAK": -0.2}, {"member": "cell 1, site 94, In 13 (4 O)", "LAK": -0.42, "HSE06": -0.47}, {"member": "cell 1, site 97, In 6 (4 O)", "r²SCAN": -0.59, "LAK": -0.61, "HSE06": -0.71}, {"r²SCAN": -0.14, "LAK": -0.11}, {"r²SCAN": -0.7, "LAK": -0.73, "HSE06": -0.77}, {"member": "cell 2, site 134, In 0 (5 O)", "LAK": -0.26}, {"member": "cell 2, site 134, In 16 (3 O)", "r²SCAN": 0.02, "LAK": 0.0, "HSE06": 0.0}, {"member": "cell 2, site 148, In 5 (4 O)", "r²SCAN": -0.53, "LAK": -0.51, "HSE06": -0.62}, {"member": "cell 2, site 83, In 2 (4 O)", "r²SCAN": -0.1, "LAK": -0.09}, {"member": "cell 3, site 109, In 21 (5 O)", "note": "Its form is shallow in r²SCAN, and may ionise in a larger cell.", "r²SCAN": -0.78, "LAK": -0.77, "HSE06": -0.94}, {"member": "cell 3, site 110, In 4 (4 O)", "LAK": -0.18}, {"member": "cell 3, site 110, In 6 (4 O)", "LAK": -0.37, "HSE06": -0.38}, {"member": "cell 3, site 113, In 7 (4 O)", "note": "Its form leaves a lasting rearrangement of the film.", "r²SCAN": -0.4, "LAK": -0.43}, {"member": "cell 3, site 72, In 17 (5 O)", "r²SCAN": -0.43, "LAK": -0.42, "HSE06": -0.49}, {"member": "cell 3, site 99, In 2 (4 O)", "r²SCAN": -0.52, "LAK": -0.49, "HSE06": -0.61}, {"r²SCAN": -0.22, "LAK": -0.14, "HSE06": -0.29}, {"member": "cell 4, site 136, In 17 (3 O)", "note": "Its form is shallow in r²SCAN, and may ionise in a larger cell.", "r²SCAN": -0.8, "LAK": -0.79, "HSE06": -0.96}, {"member": "cell 4, site 73, In 5 (4 O)", "r²SCAN": -0.62, "LAK": -0.62, "HSE06": -0.71}, {"member": "cell 4, site 92, In 16 (4 O)", "r²SCAN": 0.09, "LAK": 0.14, "HSE06": 0.07}, {"member": "cell 5, site 102, In 2 (4 O)", "LAK": -0.96, "HSE06": -1.02}, {"member": "cell 5, site 152, In 6 (5 O)", "note": "Its form is shallow in r²SCAN, and may ionise in a larger cell.", "r²SCAN": -0.56, "LAK": -0.58}, {"member": "cell 5, site 74, In 22 (4 O)", "r²SCAN": -0.4, "LAK": -0.37, "HSE06": -0.47}, {"member": "cell 5, site 80, In 21 (3 O)", "LAK": -0.29, "HSE06": -0.29}, {"member": "cell 5, site 89, In 19 (4 O)", "note": "Its form leaves a lasting rearrangement of the film.", "r²SCAN": -0.52, "HSE06": -0.58}, {"member": "cell 5, site 92, In 12 (5 O)", "LAK": -0.18, "HSE06": -0.22}, {"LAK": -0.48, "HSE06": -0.52}, {"member": "cell 6, site 149, In 18 (4 O)"}, {"member": "cell 6, site 149, In 19 (4 O)"}, {"member": "cell 6, site 166, In 11 (3 O)", "r²SCAN": 0.08, "LAK": 0.07, "HSE06": 0.07}, {"member": "cell 6, site 92, In 10 (4 O)", "r²SCAN": -0.02, "LAK": 0.0, "HSE06": -0.07}, {"member": "cell 6, site 92, In 6 (4 O)", "HSE06": -0.2}, {"member": "cell 7, site 105, In 20 (4 O)", "r²SCAN": -0.28, "LAK": -0.28, "HSE06": -0.36}, {"member": "cell 7, site 105, In 5 (4 O)", "r²SCAN": -0.4, "LAK": -0.41, "HSE06": -0.49}, {"r²SCAN": -0.67, "HSE06": -0.8}, {"member": "cell 7, site 117, In 2 (3 O)", "r²SCAN": 0.17, "LAK": 0.18}, {"r²SCAN": -0.52, "LAK": -0.5, "HSE06": -0.63}, {"member": "cell 7, site 140, In 13 (3 O)", "r²SCAN": -0.21, "LAK": -0.22}, {"LAK": -0.26, "HSE06": -0.36}, {"member": "cell 7, site 153, In 3 (3 O)", "r²SCAN": 0.17, "LAK": 0.21, "HSE06": 0.12}, {"r²SCAN": -0.12, "HSE06": -0.14}, {"member": "cell 8, site 111, In 5 (4 O)", "note": "Its form leaves a lasting rearrangement of the film.", "r²SCAN": -0.7, "LAK": -0.74, "HSE06": -0.8}, {"member": "cell 8, site 155, In 21 (4 O)", "r²SCAN": -0.07, "LAK": -0.11, "HSE06": -0.07}, {"member": "cell 8, site 155, In 23 (3 O)", "r²SCAN": -0.47, "LAK": -0.53, "HSE06": -0.49}, {"member": "cell 8, site 160, In 9 (5 O)", "r²SCAN": -0.37, "LAK": -0.4}, {"member": "cell 8, site 93, In 0 (5 O)", "r²SCAN": -0.07, "HSE06": -0.1}, {"member": "cell 8, site 93, In 14 (4 O)", "LAK": -0.48, "HSE06": -0.49}]}, {"quantity": "the O 1s shift of the most changed O within 4 Å at charge +2, with the hole, in eV", "methods_and_checks": ["Plane-wave PAW DFT in VASP 6.6.1, with the potentials In_d, Ga_d_GW, Zn, O and H, at 450 eV, in a periodic amorphous cell of about 72 metal atoms, made self-consistent at the one k-point (¼, ¼, ¼). Each run begins with a rough one in PBEsol, which in a charged cell gives a BRMIX warning, as it starts from neutral atoms. Every run is a single point at a structure that r²SCAN relaxed in our DFT code, in a cell that a learned potential had quenched. A defect's structure is a minimum from a search about one site. It needn't be the lowest there, nor its charge the stable one. Its O are matched to the perfect film's by the least movement, which also names any vacant site, and a distance from the defect is from the nearest of that site and its H. r²SCAN and LAK are meta-GGAs, and HSE06 is a screened hybrid. A shift is a core electron's binding energy, as XPS sees it, less its element's mean in the perfect cell. An initial-state shift has no hole, and is that of the depth of r²SCAN's 1s level, for the metals too. A shift with the hole comes from the cost in total energy of taking an electron from one atom's O 1s, In 3d, Ga 2p or Zn 2p shell and out of the cell, while the valence electrons relax, without spin, and the atoms and the other core electrons are held. That cost less the 1s level's depth is set against its mean over eight O, or two atoms of that metal, drawn at random from the perfect cell, and the difference is added to the initial-state shift. A defect's cell is aligned with the perfect one on the levels of the half of the atoms that lie furthest from the defect. The atoms described are any hydroxyl's O, the nearest metal to any H on metal and, where electrons are trapped, the nearby metal or pair of metals whose spheres gain most s electrons in r²SCAN. Beside an H, those must also match the metals that hold the electrons in our DFT code. If that leaves no O or no metal, the most changed one is added, which is that within 4 Å whose 1s level the defect moves most, up or down. In, Ga and Zn count as bonded to O within 2.65, 2.35 and 2.5 Å, and to H within 2.45, 2.2 and 2.25, and H to O within 1.3. An initial-state shift can have the wrong sign beside a defect: in our first 450 or so defects, r²SCAN's hole added 0.4 to 1.0 eV at a hydroxyl, and took 0.3 to 1.0 eV from a metal with trapped electrons, 0.2 ± 0.1 from a hydride's metal and 0.1 ± 0.2 from an O beside a vacancy. The few drawn atoms leave the zero of the shifts with a hole unsure by about 0.04 eV, or 8% of a shift of 0.5 eV. In five defects' cells, a cutoff of 600 eV or four k-points moved r²SCAN's shifts by at most 0.01 eV, or 2% of their mean size. Between gases, such shifts were within about 5% of those of PySCF with all electrons, though each metal had only two or three gases. No larger cell was tried, and no second code has repeated a film. Against hydroxyls' measured O 1s shifts in eight crystalline hydroxides and oxyhydroxides, r²SCAN's were 14% (0.16 eV) off on average, mostly too small, which passes our bar of 25%. LAK's and HSE06's were 12% off. In amorphous InGaZnO₄, ZnGa₂O₄ and ZnAl₂O₄, seven separations of O 1s from a metal's line, less the same in that metal's own oxide, were 92% (0.23 eV) off in r²SCAN, which misses that bar, though the sources themselves scatter by 0.1 to 0.3 eV. The shifts of metal–metal bonds in GaSe and InSe had the right sign and were 33% too small, but are too few for a test. No shift at a vacancy or a hydride was checked."], "members": [{"r²SCAN": 0.28}, {"member": "cell 1, site 157, O 139 (Ga3Zn)", "note": "Its form lies over another that a wider search found at its site.", "r²SCAN": 0.87, "HSE06": 0.91}, {"member": "cell 1, site 157, from a later search, O 95 (InGaZn)", "r²SCAN": -0.1, "LAK": -0.1, "HSE06": -0.09}, {"note": "Its form leaves a lasting rearrangement of the film."}, {"member": "cell 1, site 81, O 135 (InGaZn)", "LAK": 0.42, "HSE06": 0.4}, {"HSE06": 0.37}, {"member": "cell 1, site 97, O 103 (In2GaZn)", "LAK": 0.37}, {"member": "cell 1, site 98, O 110 (InGaZn2)", "note": "Its form leaves a lasting rearrangement of the film.", "LAK": 0.66, "HSE06": 0.67}, {"LAK": 0.38}, {"r²SCAN": 0.28, "HSE06": 0.29}, {"member": "cell 2, site 134, O 144 (In2GaZn)", "note": "Its form lies over another that a wider search found at its site.", "HSE06": 0.26}, {"member": "cell 2, site 136, O 92 (Ga2Zn2)", "note": "Its form leaves a lasting rearrangement of the film.", "r²SCAN": 0.71, "LAK": 0.72, "HSE06": 0.72}, {"member": "cell 2, site 148, O 112 (In2GaZn)", "r²SCAN": 1.11, "LAK": 1.14, "HSE06": 1.16}, {"r²SCAN": 0.1, "LAK": 0.14}, {"member": "cell 2, site 83, O 157 (In2GaZn)", "note": "Its form leaves a lasting rearrangement of the film.", "r²SCAN": 0.12, "LAK": 0.11, "HSE06": 0.14}, {"r²SCAN": 0.75, "LAK": 0.8, "HSE06": 0.79}, {"member": "cell 3, site 109, O 81 (InZn2)", "r²SCAN": 0.26, "LAK": 0.28}, {"member": "cell 3, site 110, O 166 (In2GaZn)", "note": "Its form leaves a lasting rearrangement of the film.", "r²SCAN": 0.75, "LAK": 0.76, "HSE06": 0.79}, {"member": "cell 3, site 113, O 107 (Ga2Zn)", "note": "Its form leaves a lasting rearrangement of the film.", "r²SCAN": 0.44}, {"note": "Its form leaves a lasting rearrangement of the film."}, {"r²SCAN": -0.37, "LAK": -0.38}, {"note": "Its form leaves a lasting rearrangement of the film.", "r²SCAN": 0.22}, {"member": "cell 3, site 72, O 80 (InZn2)", "r²SCAN": -0.29, "LAK": -0.3}, {"member": "cell 3, site 99, O 138 (InGaZn2)", "note": "Its form lies over another that a wider search found at its site.", "r²SCAN": 0.77, "LAK": 0.79, "HSE06": 0.81}, {"member": "cell 3, site 99, from a later search, O 99 (InGaZn)", "note": "Its form lies over another that a wider search found at its site.", "r²SCAN": 0.2, "HSE06": 0.21}, {"member": "cell 3, site 99, from a still later search, O 138 (InGaZn2)", "r²SCAN": 0.6, "LAK": 0.63, "HSE06": 0.62}, {"member": "cell 4, site 102, O 89 (GaZn2)", "r²SCAN": 0.41, "LAK": 0.43, "HSE06": 0.4}, {"member": "cell 4, site 106, O 72 (InGaZn2)", "r²SCAN": 0.86, "LAK": 0.85, "HSE06": 0.87}, {"note": "Its form lies over another that a wider search found at its site.", "r²SCAN": 0.37, "LAK": 0.4, "HSE06": 0.4}, {"r²SCAN": 0.22, "HSE06": 0.26}, {"r²SCAN": -0.1, "LAK": -0.07, "HSE06": -0.11}, {"member": "cell 4, site 136, O 137 (In3Ga)", "note": "Its form leaves a lasting rearrangement of the film.", "r²SCAN": 0.05, "LAK": 0.07, "HSE06": 0.06}, {"LAK": -0.22, "HSE06": -0.17}, {"member": "cell 4, site 73, O 163 (In2Ga)", "LAK": 0.36}, {"member": "cell 4, site 92, O 92 (In3Zn)", "r²SCAN": 0.81, "LAK": 0.81, "HSE06": 0.86}, {"member": "cell 5, site 102, O 95 (InGa3)", "note": "Its form leaves a lasting rearrangement of the film.", "r²SCAN": 1.04, "LAK": 1.05, "HSE06": 1.09}, {"member": "cell 5, site 152, O 86 (InGaZn)", "r²SCAN": 0.18, "LAK": 0.2, "HSE06": 0.22}, {"member": "cell 5, site 159, O 102 (In2GaZn)", "LAK": 0.4}, {"member": "cell 5, site 74, O 141 (In2GaZn)", "r²SCAN": 0.14, "LAK": 0.14}, {"member": "cell 5, site 80, O 111 (In3Ga)", "r²SCAN": 0.73, "LAK": 0.77, "HSE06": 0.79}, {"member": "cell 5, site 89, O 85 (InGaZn2)", "note": "Its form leaves a lasting rearrangement of the film."}, {"member": "cell 5, site 92, O 76 (InGa2)", "r²SCAN": 1.12, "LAK": 1.18, "HSE06": 1.2}, {"member": "cell 5, site 96, O 133 (Ga2Zn)", "HSE06": 0.14}, {"r²SCAN": -0.1, "LAK": -0.07, "HSE06": -0.1}, {"r²SCAN": 0.56, "LAK": 0.58, "HSE06": 0.59}, {"note": "Its form lies over another that a wider search found at its site.", "r²SCAN": 0.29, "LAK": 0.3, "HSE06": 0.3}, {"r²SCAN": 0.12, "HSE06": 0.12}, {"member": "cell 6, site 149, O 144 (InGaZn)", "note": "Its form leaves a lasting rearrangement of the film.", "r²SCAN": 0.4, "HSE06": 0.42}, {"member": "cell 6, site 161, O 97 (InGa2Zn)", "r²SCAN": 0.95, "LAK": 0.97}, {"member": "cell 6, site 166, O 108 (Ga2Zn2)", "note": "Its form lies over another that a wider search found at its site.", "LAK": 0.26, "HSE06": 0.26}, {"member": "cell 6, site 73, O 157 (InGa2Zn)", "r²SCAN": 1.25, "LAK": 1.27, "HSE06": 1.31}, {"note": "Its form leaves a lasting rearrangement of the film. Its form lies over another that a wider search found at its site.", "r²SCAN": 0.64, "LAK": 0.67, "HSE06": 0.67}, {"member": "cell 6, site 92, from a later search, O 109 (InGaZn2)", "note": "Its form lies over another that a wider search found at its site.", "r²SCAN": 0.47, "LAK": 0.48, "HSE06": 0.48}, {"member": "cell 6, site 92, from a still later search, O 118 (In2Ga)"}, {"member": "cell 7, site 105, O 149 (In2GaZn)", "r²SCAN": 0.55, "LAK": 0.57, "HSE06": 0.6}, {"r²SCAN": 0.83, "LAK": 0.86}, {"member": "cell 7, site 117, O 154 (GaZn2)", "note": "Its form leaves a lasting rearrangement of the film.", "r²SCAN": -0.04, "LAK": -0.03, "HSE06": -0.06}, {"member": "cell 7, site 124, O 149 (InGaZn2)", "r²SCAN": 0.78, "LAK": 0.8, "HSE06": 0.81}, {"note": "Its form lies over another that a wider search found at its site.", "r²SCAN": 0.37, "HSE06": 0.42}, {"member": "cell 7, site 140, O 139 (In2Zn)", "r²SCAN": -0.14}, {"note": "Its form leaves a lasting rearrangement of the film.", "r²SCAN": 0.72, "LAK": 0.75, "HSE06": 0.79}, {"member": "cell 7, site 153, O 148 (InZn2)", "r²SCAN": -0.3}, {"r²SCAN": 0.44, "LAK": 0.46, "HSE06": 0.47}, {"member": "cell 8, site 111, O 79 (In3)", "note": "Its form leaves a lasting rearrangement of the film.", "r²SCAN": -0.05, "LAK": -0.04, "HSE06": -0.02}, {"note": "Its form leaves a lasting rearrangement of the film.", "r²SCAN": -0.61, "LAK": -0.64, "HSE06": -0.64}, {"member": "cell 8, site 121, O 75 (In2Zn2)", "note": "Its form lies over another that a wider search found at its site.", "r²SCAN": -0.14, "LAK": -0.14}, {"note": "Its form leaves a lasting rearrangement of the film."}, {"member": "cell 8, site 155, O 160 (In3Ga)", "HSE06": 0.38}, {"note": "Its form leaves a lasting rearrangement of the film.", "r²SCAN": 0.47, "LAK": 0.52, "HSE06": 0.5}, {"member": "cell 8, site 93, O 94 (InGaZn2)", "note": "Its form lies over another that a wider search found at its site.", "r²SCAN": 0.52, "LAK": 0.53, "HSE06": 0.55}]}, {"quantity": "the O 1s shift of the most changed O within 4 Å at charge 0, with the hole, in eV", "methods_and_checks": ["Plane-wave PAW DFT in VASP 6.6.1, with the potentials In_d, Ga_d_GW, Zn, O and H, at 450 eV, in a periodic amorphous cell of about 72 metal atoms, made self-consistent at the one k-point (¼, ¼, ¼). Each run begins with a rough one in PBEsol, which in a charged cell gives a BRMIX warning, as it starts from neutral atoms. Every run is a single point at a structure that r²SCAN relaxed in our DFT code, in a cell that a learned potential had quenched. A defect's structure is a minimum from a search about one site. It needn't be the lowest there, nor its charge the stable one. Its O are matched to the perfect film's by the least movement, which also names any vacant site, and a distance from the defect is from the nearest of that site and its H. r²SCAN and LAK are meta-GGAs, and HSE06 is a screened hybrid. A shift is a core electron's binding energy, as XPS sees it, less its element's mean in the perfect cell. An initial-state shift has no hole, and is that of the depth of r²SCAN's 1s level, for the metals too. A shift with the hole comes from the cost in total energy of taking an electron from one atom's O 1s, In 3d, Ga 2p or Zn 2p shell and out of the cell, while the valence electrons relax, without spin, and the atoms and the other core electrons are held. That cost less the 1s level's depth is set against its mean over eight O, or two atoms of that metal, drawn at random from the perfect cell, and the difference is added to the initial-state shift. A defect's cell is aligned with the perfect one on the levels of the half of the atoms that lie furthest from the defect. The atoms described are any hydroxyl's O, the nearest metal to any H on metal and, where electrons are trapped, the nearby metal or pair of metals whose spheres gain most s electrons in r²SCAN. Beside an H, those must also match the metals that hold the electrons in our DFT code. If that leaves no O or no metal, the most changed one is added, which is that within 4 Å whose 1s level the defect moves most, up or down. In, Ga and Zn count as bonded to O within 2.65, 2.35 and 2.5 Å, and to H within 2.45, 2.2 and 2.25, and H to O within 1.3. An initial-state shift can have the wrong sign beside a defect: in our first 450 or so defects, r²SCAN's hole added 0.4 to 1.0 eV at a hydroxyl, and took 0.3 to 1.0 eV from a metal with trapped electrons, 0.2 ± 0.1 from a hydride's metal and 0.1 ± 0.2 from an O beside a vacancy. The few drawn atoms leave the zero of the shifts with a hole unsure by about 0.04 eV, or 8% of a shift of 0.5 eV. In five defects' cells, a cutoff of 600 eV or four k-points moved r²SCAN's shifts by at most 0.01 eV, or 2% of their mean size. Between gases, such shifts were within about 5% of those of PySCF with all electrons, though each metal had only two or three gases. No larger cell was tried, and no second code has repeated a film. Against hydroxyls' measured O 1s shifts in eight crystalline hydroxides and oxyhydroxides, r²SCAN's were 14% (0.16 eV) off on average, mostly too small, which passes our bar of 25%. LAK's and HSE06's were 12% off. In amorphous InGaZnO₄, ZnGa₂O₄ and ZnAl₂O₄, seven separations of O 1s from a metal's line, less the same in that metal's own oxide, were 92% (0.23 eV) off in r²SCAN, which misses that bar, though the sources themselves scatter by 0.1 to 0.3 eV. The shifts of metal–metal bonds in GaSe and InSe had the right sign and were 33% too small, but are too few for a test. No shift at a vacancy or a hydride was checked."], "members": [{"r²SCAN": -0.44, "LAK": -0.46, "HSE06": -0.46}, {"member": "cell 1, site 157, O 138 (InZn3)", "r²SCAN": 0.38, "LAK": 0.38, "HSE06": 0.38}, {"r²SCAN": 0.11, "LAK": 0.09, "HSE06": 0.09}, {"member": "cell 1, site 81, O 135 (In2GaZn)", "LAK": -0.26, "HSE06": -0.26}, {"member": "cell 1, site 94, O 139 (In3Zn)", "r²SCAN": -0.82, "LAK": -0.87, "HSE06": -0.85}, {"member": "cell 1, site 97, O 103 (In2GaZn)", "LAK": -0.18}, {"member": "cell 1, site 98, O 144 (In2Zn2)", "r²SCAN": -0.76, "LAK": -0.82, "HSE06": -0.81}, {"r²SCAN": 0.29}, {"HSE06": 0.12}, {"member": "cell 2, site 134, O 106 (InGaZn2)", "r²SCAN": 0.29, "HSE06": 0.26}, {"member": "cell 2, site 136, O 138 (InGaZn)", "note": "Its form is shallow in r²SCAN, and may ionise in a larger cell. Its form leaves a lasting rearrangement of the film.", "r²SCAN": -0.36, "LAK": -0.38, "HSE06": -0.42}, {"member": "cell 2, site 148, O 112 (In2GaZn)", "LAK": 1.0, "HSE06": 1.04}, {"r²SCAN": -0.16, "LAK": -0.14}, {"member": "cell 2, site 83, O 110 (GaZn2)", "r²SCAN": -0.43, "LAK": -0.42, "HSE06": -0.49}, {"member": "cell 2, site 89, O 146 (Ga2Zn)", "r²SCAN": 0.12, "HSE06": 0.12}, {"member": "cell 3, site 109, O 81 (InZn3)", "note": "Its form is shallow in r²SCAN, and may ionise in a larger cell.", "r²SCAN": -0.36, "LAK": -0.41, "HSE06": -0.44}, {"member": "cell 3, site 110, O 142 (In3Ga)", "r²SCAN": -0.67, "LAK": -0.69, "HSE06": -0.72}, {"member": "cell 3, site 113, O 107 (Ga2Zn)", "note": "Its form leaves a lasting rearrangement of the film.", "LAK": 0.26}, {"r²SCAN": 0.88, "LAK": 0.9}, {"note": "Its form leaves a lasting rearrangement of the film.", "r²SCAN": -0.14, "LAK": -0.16}, {"member": "cell 3, site 72, O 94 (InGa2)", "LAK": -0.2}, {"member": "cell 3, site 99, O 85 (InGaZn)", "r²SCAN": 0.17, "LAK": 0.16, "HSE06": 0.17}, {"member": "cell 4, site 102, O 124 (Ga2Zn)", "r²SCAN": 0.96, "LAK": 0.95}, {"member": "cell 4, site 106, O 112 (InGa3)", "r²SCAN": 0.12, "LAK": 0.12, "HSE06": 0.11}, {"r²SCAN": -0.36, "LAK": -0.43}, {"r²SCAN": 1.06, "LAK": 1.06, "HSE06": 1.08}, {"member": "cell 4, site 136, O 137 (In3Ga)", "note": "Its form is shallow in r²SCAN, and may ionise in a larger cell.", "r²SCAN": -0.4, "HSE06": -0.49}, {"note": "Its form leaves a lasting rearrangement of the film.", "r²SCAN": 0.06, "LAK": 0.06, "HSE06": 0.02}, {"member": "cell 4, site 73, O 163 (In2Ga)", "r²SCAN": -1.21, "LAK": -1.24, "HSE06": -1.28}, {"member": "cell 4, site 92, O 146 (In2Ga2)", "LAK": 0.26}, {"r²SCAN": -0.37, "LAK": -0.38, "HSE06": -0.38}, {"member": "cell 5, site 152, O 166 (InGaZn2)", "note": "Its form is shallow in r²SCAN, and may ionise in a larger cell.", "r²SCAN": 0.26}, {"r²SCAN": -0.21, "HSE06": -0.21}, {"member": "cell 5, site 74, O 106 (GaZn2)", "LAK": -0.44}, {"member": "cell 5, site 80, O 112 (GaZn3)", "r²SCAN": 0.61, "LAK": 0.57, "HSE06": 0.61}, {"member": "cell 5, site 89, O 137 (In2Zn)", "note": "Its form leaves a lasting rearrangement of the film.", "r²SCAN": -0.55, "LAK": -0.56, "HSE06": -0.56}, {"member": "cell 5, site 92, O 146 (In2Ga)", "r²SCAN": -0.16, "LAK": -0.14, "HSE06": -0.16}, {"member": "cell 5, site 96, O 144 (In2GaZn)", "r²SCAN": 0.1, "LAK": 0.06, "HSE06": 0.11}, {"r²SCAN": -0.05, "LAK": -0.07, "HSE06": -0.06}, {"r²SCAN": -0.06, "LAK": -0.06, "HSE06": -0.06}, {"r²SCAN": -0.22, "LAK": -0.22, "HSE06": -0.26}, {"member": "cell 6, site 149, O 152 (In3Ga)", "r²SCAN": 0.1, "LAK": 0.11, "HSE06": 0.11}, {"member": "cell 6, site 161, O 95 (In2Ga)", "note": "Its form is shallow in r²SCAN, and may ionise in a larger cell.", "r²SCAN": -0.5, "LAK": -0.53, "HSE06": -0.56}, {"r²SCAN": 0.09, "LAK": 0.11, "HSE06": 0.07}, {"member": "cell 6, site 73, O 163 (InGaZn2)", "note": "Its form is shallow in r²SCAN, and may ionise in a larger cell.", "LAK": 0.18, "HSE06": 0.2}, {"member": "cell 6, site 92, O 166 (In2GaZn)", "r²SCAN": 0.29, "HSE06": 0.3}, {"member": "cell 7, site 105, O 149 (InGaZn2)", "r²SCAN": 0.04, "LAK": 0.02, "HSE06": 0.01}, {"r²SCAN": 0.57, "LAK": 0.57, "HSE06": 0.61}, {"member": "cell 7, site 117, O 82 (GaZn2)", "LAK": -0.22, "HSE06": -0.26}, {"member": "cell 7, site 124, O 110 (GaZn2)", "r²SCAN": -1.0, "LAK": -1.04, "HSE06": -1.09}, {"r²SCAN": 0.36, "LAK": 0.37, "HSE06": 0.37}, {"member": "cell 7, site 140, O 150 (InGa2)", "r²SCAN": 0.07, "LAK": 0.09, "HSE06": 0.08}, {"r²SCAN": -0.72, "LAK": -0.74, "HSE06": -0.77}, {"member": "cell 7, site 153, O 148 (InZn2)", "r²SCAN": -0.16, "HSE06": -0.18}, {"HSE06": 0.3}, {"member": "cell 8, site 111, O 115 (InZn3)", "note": "Its form leaves a lasting rearrangement of the film.", "r²SCAN": -0.7, "LAK": -0.72, "HSE06": -0.78}, {"r²SCAN": 0.38, "LAK": 0.38, "HSE06": 0.38}, {"member": "cell 8, site 121, O 75 (In2Zn2)", "r²SCAN": -0.47, "LAK": -0.5, "HSE06": -0.5}, {"note": "Its form leaves a lasting rearrangement of the film."}, {"member": "cell 8, site 155, O 112 (InGaZn)", "r²SCAN": 0.11, "LAK": 0.1, "HSE06": 0.11}, {"member": "cell 8, site 160, O 103 (InZn3)", "r²SCAN": -0.46, "LAK": -0.52, "HSE06": -0.53}, {"member": "cell 8, site 93, O 72 (In2Ga)", "LAK": -0.22, "HSE06": -0.26}]}, {"quantity": "the Ga 2p shift of a metal with a share of the trapped electrons at charge 0, with the hole, in eV", "methods_and_checks": ["Plane-wave PAW DFT in VASP 6.6.1, with the potentials In_d, Ga_d_GW, Zn, O and H, at 450 eV, in a periodic amorphous cell of about 72 metal atoms, made self-consistent at the one k-point (¼, ¼, ¼). Each run begins with a rough one in PBEsol, which in a charged cell gives a BRMIX warning, as it starts from neutral atoms. Every run is a single point at a structure that r²SCAN relaxed in our DFT code, in a cell that a learned potential had quenched. A defect's structure is a minimum from a search about one site. It needn't be the lowest there, nor its charge the stable one. Its O are matched to the perfect film's by the least movement, which also names any vacant site, and a distance from the defect is from the nearest of that site and its H. r²SCAN and LAK are meta-GGAs, and HSE06 is a screened hybrid. A shift is a core electron's binding energy, as XPS sees it, less its element's mean in the perfect cell. An initial-state shift has no hole, and is that of the depth of r²SCAN's 1s level, for the metals too. A shift with the hole comes from the cost in total energy of taking an electron from one atom's O 1s, In 3d, Ga 2p or Zn 2p shell and out of the cell, while the valence electrons relax, without spin, and the atoms and the other core electrons are held. That cost less the 1s level's depth is set against its mean over eight O, or two atoms of that metal, drawn at random from the perfect cell, and the difference is added to the initial-state shift. A defect's cell is aligned with the perfect one on the levels of the half of the atoms that lie furthest from the defect. The atoms described are any hydroxyl's O, the nearest metal to any H on metal and, where electrons are trapped, the nearby metal or pair of metals whose spheres gain most s electrons in r²SCAN. Beside an H, those must also match the metals that hold the electrons in our DFT code. If that leaves no O or no metal, the most changed one is added, which is that within 4 Å whose 1s level the defect moves most, up or down. In, Ga and Zn count as bonded to O within 2.65, 2.35 and 2.5 Å, and to H within 2.45, 2.2 and 2.25, and H to O within 1.3. An initial-state shift can have the wrong sign beside a defect: in our first 450 or so defects, r²SCAN's hole added 0.4 to 1.0 eV at a hydroxyl, and took 0.3 to 1.0 eV from a metal with trapped electrons, 0.2 ± 0.1 from a hydride's metal and 0.1 ± 0.2 from an O beside a vacancy. The few drawn atoms leave the zero of the shifts with a hole unsure by about 0.04 eV, or 8% of a shift of 0.5 eV. In five defects' cells, a cutoff of 600 eV or four k-points moved r²SCAN's shifts by at most 0.01 eV, or 2% of their mean size. Between gases, such shifts were within about 5% of those of PySCF with all electrons, though each metal had only two or three gases. No larger cell was tried, and no second code has repeated a film. Against hydroxyls' measured O 1s shifts in eight crystalline hydroxides and oxyhydroxides, r²SCAN's were 14% (0.16 eV) off on average, mostly too small, which passes our bar of 25%. LAK's and HSE06's were 12% off. In amorphous InGaZnO₄, ZnGa₂O₄ and ZnAl₂O₄, seven separations of O 1s from a metal's line, less the same in that metal's own oxide, were 92% (0.23 eV) off in r²SCAN, which misses that bar, though the sources themselves scatter by 0.1 to 0.3 eV. The shifts of metal–metal bonds in GaSe and InSe had the right sign and were 33% too small, but are too few for a test. No shift at a vacancy or a hydride was checked."], "members": [{"member": "cell 1, site 157, Ga 47 (3 O)", "r²SCAN": -0.42, "LAK": -0.43, "HSE06": -0.44}, {"member": "cell 1, site 81, Ga 43 (3 O)", "r²SCAN": -0.26, "HSE06": -0.3}, {"member": "cell 1, site 81, Ga 44 (4 O)", "LAK": -0.4, "HSE06": -0.43}, {"member": "cell 1, site 98, Ga 42 (4 O)", "r²SCAN": -0.53, "LAK": -0.53, "HSE06": -0.56}, {"r²SCAN": -0.94, "LAK": -0.97, "HSE06": -1.04}, {"member": "cell 2, site 83, Ga 42 (3 O)", "r²SCAN": -0.42, "LAK": -0.44}, {"member": "cell 2, site 89, Ga 40 (3 O)", "LAK": -0.28, "HSE06": -0.38}, {"member": "cell 3, site 113, Ga 46 (3 O)", "note": "Its form leaves a lasting rearrangement of the film.", "LAK": -0.17, "HSE06": -0.16}, {"LAK": -0.96, "HSE06": -1.01}, {"note": "Its form leaves a lasting rearrangement of the film.", "r²SCAN": -0.72, "LAK": -0.75, "HSE06": -0.79}, {"member": "cell 3, site 72, Ga 30 (3 O)", "r²SCAN": -0.61, "HSE06": -0.64}, {"member": "cell 4, site 102, Ga 24 (3 O)", "r²SCAN": -0.36, "LAK": -0.4, "HSE06": -0.38}, {"member": "cell 4, site 106, Ga 34 (3 O)", "r²SCAN": -0.26, "LAK": -0.29, "HSE06": -0.29}, {"r²SCAN": -0.87, "LAK": -0.94, "HSE06": -0.97}, {"note": "Its form leaves a lasting rearrangement of the film.", "r²SCAN": -0.9, "LAK": -0.96, "HSE06": -1.0}, {"member": "cell 4, site 73, Ga 42 (3 O)", "r²SCAN": -0.6, "HSE06": -0.66}, {"member": "cell 5, site 152, Ga 24 (4 O)", "note": "Its form is shallow in r²SCAN, and may ionise in a larger cell.", "HSE06": -0.55}, {"member": "cell 5, site 92, Ga 32 (3 O)", "r²SCAN": -0.1, "LAK": -0.12, "HSE06": -0.1}, {"member": "cell 5, site 96, Ga 27 (3 O)", "r²SCAN": -0.51, "LAK": -0.55, "HSE06": -0.53}, {"member": "cell 5, site 96, Ga 43 (4 O)", "r²SCAN": -0.06, "LAK": -0.06, "HSE06": -0.08}, {"r²SCAN": -0.62, "LAK": -0.67, "HSE06": -0.7}, {"r²SCAN": -0.22}, {"member": "cell 6, site 161, Ga 42 (3 O)", "note": "Its form is shallow in r²SCAN, and may ionise in a larger cell.", "r²SCAN": -1.16, "LAK": -1.23, "HSE06": -1.29}, {"member": "cell 6, site 166, Ga 43 (3 O)", "r²SCAN": 0.09, "LAK": 0.04, "HSE06": 0.09}, {"member": "cell 6, site 73, Ga 32 (4 O)", "note": "Its form is shallow in r²SCAN, and may ionise in a larger cell.", "r²SCAN": -0.22}, {"member": "cell 7, site 117, Ga 42 (3 O)", "r²SCAN": 0.04, "LAK": 0.02, "HSE06": 0.05}, {"member": "cell 7, site 124, Ga 36 (3 O)", "r²SCAN": -0.69, "LAK": -0.71, "HSE06": -0.77}, {"member": "cell 7, site 140, Ga 27 (3 O)", "r²SCAN": -0.03, "LAK": -0.05, "HSE06": -0.04}, {"HSE06": -0.22}, {"member": "cell 7, site 153, Ga 34 (3 O)", "LAK": -0.37}, {"LAK": -0.79, "HSE06": -0.73}, {"r²SCAN": -0.05, "LAK": -0.1, "HSE06": -0.05}, {"r²SCAN": 0.09, "LAK": 0.07, "HSE06": 0.1}, {"member": "cell 8, site 121, Ga 27 (3 O)", "LAK": -0.59, "HSE06": -0.59}, {"note": "Its form leaves a lasting rearrangement of the film.", "r²SCAN": -0.43, "LAK": -0.49, "HSE06": -0.47}, {"note": "Its form leaves a lasting rearrangement of the film.", "LAK": -0.6, "HSE06": -0.6}]}, {"quantity": "the Zn 2p shift of the most changed metal within 4 Å at charge +2, with the hole, in eV", "methods_and_checks": ["Plane-wave PAW DFT in VASP 6.6.1, with the potentials In_d, Ga_d_GW, Zn, O and H, at 450 eV, in a periodic amorphous cell of about 72 metal atoms, made self-consistent at the one k-point (¼, ¼, ¼). Each run begins with a rough one in PBEsol, which in a charged cell gives a BRMIX warning, as it starts from neutral atoms. Every run is a single point at a structure that r²SCAN relaxed in our DFT code, in a cell that a learned potential had quenched. A defect's structure is a minimum from a search about one site. It needn't be the lowest there, nor its charge the stable one. Its O are matched to the perfect film's by the least movement, which also names any vacant site, and a distance from the defect is from the nearest of that site and its H. r²SCAN and LAK are meta-GGAs, and HSE06 is a screened hybrid. A shift is a core electron's binding energy, as XPS sees it, less its element's mean in the perfect cell. An initial-state shift has no hole, and is that of the depth of r²SCAN's 1s level, for the metals too. A shift with the hole comes from the cost in total energy of taking an electron from one atom's O 1s, In 3d, Ga 2p or Zn 2p shell and out of the cell, while the valence electrons relax, without spin, and the atoms and the other core electrons are held. That cost less the 1s level's depth is set against its mean over eight O, or two atoms of that metal, drawn at random from the perfect cell, and the difference is added to the initial-state shift. A defect's cell is aligned with the perfect one on the levels of the half of the atoms that lie furthest from the defect. The atoms described are any hydroxyl's O, the nearest metal to any H on metal and, where electrons are trapped, the nearby metal or pair of metals whose spheres gain most s electrons in r²SCAN. Beside an H, those must also match the metals that hold the electrons in our DFT code. If that leaves no O or no metal, the most changed one is added, which is that within 4 Å whose 1s level the defect moves most, up or down. In, Ga and Zn count as bonded to O within 2.65, 2.35 and 2.5 Å, and to H within 2.45, 2.2 and 2.25, and H to O within 1.3. An initial-state shift can have the wrong sign beside a defect: in our first 450 or so defects, r²SCAN's hole added 0.4 to 1.0 eV at a hydroxyl, and took 0.3 to 1.0 eV from a metal with trapped electrons, 0.2 ± 0.1 from a hydride's metal and 0.1 ± 0.2 from an O beside a vacancy. The few drawn atoms leave the zero of the shifts with a hole unsure by about 0.04 eV, or 8% of a shift of 0.5 eV. In five defects' cells, a cutoff of 600 eV or four k-points moved r²SCAN's shifts by at most 0.01 eV, or 2% of their mean size. Between gases, such shifts were within about 5% of those of PySCF with all electrons, though each metal had only two or three gases. No larger cell was tried, and no second code has repeated a film. Against hydroxyls' measured O 1s shifts in eight crystalline hydroxides and oxyhydroxides, r²SCAN's were 14% (0.16 eV) off on average, mostly too small, which passes our bar of 25%. LAK's and HSE06's were 12% off. In amorphous InGaZnO₄, ZnGa₂O₄ and ZnAl₂O₄, seven separations of O 1s from a metal's line, less the same in that metal's own oxide, were 92% (0.23 eV) off in r²SCAN, which misses that bar, though the sources themselves scatter by 0.1 to 0.3 eV. The shifts of metal–metal bonds in GaSe and InSe had the right sign and were 33% too small, but are too few for a test. No shift at a vacancy or a hydride was checked."], "members": [{"member": "cell 1, site 157, Zn 48 (3 O)", "note": "Its form lies over another that a wider search found at its site.", "r²SCAN": 0.36}, {"member": "cell 1, site 157, from a later search, Zn 48 (3 O)", "r²SCAN": 0.47, "LAK": 0.4, "HSE06": 0.47}, {"member": "cell 1, site 77, Zn 49 (3 O)", "r²SCAN": 0.49, "HSE06": 0.5}, {"r²SCAN": 0.09, "LAK": 0.08, "HSE06": 0.08}, {"r²SCAN": 0.01, "LAK": 0.0, "HSE06": 0.03}, {"member": "cell 2, site 136, Zn 71 (4 O)", "note": "Its form leaves a lasting rearrangement of the film.", "r²SCAN": 0.97, "HSE06": 1.05}, {"member": "cell 2, site 83, Zn 50 (4 O)", "note": "Its form leaves a lasting rearrangement of the film.", "LAK": -0.37, "HSE06": -0.36}, {"member": "cell 3, site 109, Zn 69 (3 O)", "r²SCAN": 1.21, "LAK": 1.29, "HSE06": 1.28}, {"member": "cell 3, site 110, Zn 62 (3 O)", "note": "Its form leaves a lasting rearrangement of the film.", "r²SCAN": 0.78, "LAK": 0.8}, {"note": "Its form leaves a lasting rearrangement of the film.", "r²SCAN": 1.12, "LAK": 1.21, "HSE06": 1.2}, {"member": "cell 3, site 72, Zn 63 (3 O)", "r²SCAN": 0.57, "LAK": 0.61, "HSE06": 0.58}, {"member": "cell 3, site 99, Zn 53 (4 O)", "note": "Its form lies over another that a wider search found at its site."}, {"member": "cell 3, site 99, from a still later search, Zn 53 (4 O)", "r²SCAN": 0.01, "LAK": 0.06, "HSE06": 0.0}, {"member": "cell 4, site 102, Zn 59 (4 O)", "r²SCAN": -0.12}, {"member": "cell 4, site 106, Zn 52 (3 O)", "r²SCAN": 1.11, "LAK": 1.08, "HSE06": 1.17}, {"note": "Its form lies over another that a wider search found at its site.", "r²SCAN": -0.07, "LAK": -0.08, "HSE06": -0.07}, {"LAK": 0.44, "HSE06": 0.49}, {"r²SCAN": 0.69, "LAK": 0.66, "HSE06": 0.73}, {"member": "cell 5, site 152, Zn 63 (4 O)", "r²SCAN": 0.6, "LAK": 0.62}, {"member": "cell 5, site 74, Zn 59 (4 O)", "LAK": 0.21}, {"member": "cell 5, site 89, Zn 54 (4 O)", "note": "Its form leaves a lasting rearrangement of the film.", "HSE06": 0.41}, {"r²SCAN": 1.16, "LAK": 1.16, "HSE06": 1.25}, {"note": "Its form lies over another that a wider search found at its site.", "r²SCAN": 0.59, "LAK": 0.63, "HSE06": 0.67}, {"r²SCAN": 0.42, "LAK": 0.44, "HSE06": 0.47}, {"member": "cell 6, site 92, Zn 53 (4 O)", "note": "Its form leaves a lasting rearrangement of the film. Its form lies over another that a wider search found at its site.", "r²SCAN": 0.51, "LAK": 0.57, "HSE06": 0.58}, {"member": "cell 6, site 92, from a later search, Zn 53 (4 O)", "note": "Its form lies over another that a wider search found at its site.", "r²SCAN": 0.51, "HSE06": 0.56}, {"member": "cell 7, site 105, Zn 65 (4 O)", "r²SCAN": 0.75, "LAK": 0.79, "HSE06": 0.79}, {"r²SCAN": 0.87, "HSE06": 0.96}, {"member": "cell 7, site 117, Zn 68 (4 O)", "note": "Its form leaves a lasting rearrangement of the film.", "r²SCAN": -0.75, "LAK": -0.79, "HSE06": -0.75}, {"member": "cell 7, site 124, Zn 48 (4 O)", "r²SCAN": 0.73, "LAK": 0.79, "HSE06": 0.79}, {"member": "cell 7, site 153, Zn 62 (3 O)", "r²SCAN": 0.53, "LAK": 0.5, "HSE06": 0.57}, {"r²SCAN": 0.73, "LAK": 0.74, "HSE06": 0.79}, {"member": "cell 8, site 111, Zn 51 (3 O)", "note": "Its form leaves a lasting rearrangement of the film.", "r²SCAN": 0.81, "LAK": 0.82, "HSE06": 0.9}, {"member": "cell 8, site 121, Zn 70 (4 O)", "note": "Its form lies over another that a wider search found at its site.", "r²SCAN": 0.56, "LAK": 0.59, "HSE06": 0.61}, {"note": "Its form leaves a lasting rearrangement of the film."}, {"member": "cell 8, site 93, Zn 70 (4 O)", "note": "Its form lies over another that a wider search found at its site.", "r²SCAN": 0.57, "LAK": 0.61, "HSE06": 0.64}]}, {"quantity": "the Zn 2p shift of a metal with a share of the trapped electrons at charge 0, with the hole, in eV", "methods_and_checks": ["Plane-wave PAW DFT in VASP 6.6.1, with the potentials In_d, Ga_d_GW, Zn, O and H, at 450 eV, in a periodic amorphous cell of about 72 metal atoms, made self-consistent at the one k-point (¼, ¼, ¼). Each run begins with a rough one in PBEsol, which in a charged cell gives a BRMIX warning, as it starts from neutral atoms. Every run is a single point at a structure that r²SCAN relaxed in our DFT code, in a cell that a learned potential had quenched. A defect's structure is a minimum from a search about one site. It needn't be the lowest there, nor its charge the stable one. Its O are matched to the perfect film's by the least movement, which also names any vacant site, and a distance from the defect is from the nearest of that site and its H. r²SCAN and LAK are meta-GGAs, and HSE06 is a screened hybrid. A shift is a core electron's binding energy, as XPS sees it, less its element's mean in the perfect cell. An initial-state shift has no hole, and is that of the depth of r²SCAN's 1s level, for the metals too. A shift with the hole comes from the cost in total energy of taking an electron from one atom's O 1s, In 3d, Ga 2p or Zn 2p shell and out of the cell, while the valence electrons relax, without spin, and the atoms and the other core electrons are held. That cost less the 1s level's depth is set against its mean over eight O, or two atoms of that metal, drawn at random from the perfect cell, and the difference is added to the initial-state shift. A defect's cell is aligned with the perfect one on the levels of the half of the atoms that lie furthest from the defect. The atoms described are any hydroxyl's O, the nearest metal to any H on metal and, where electrons are trapped, the nearby metal or pair of metals whose spheres gain most s electrons in r²SCAN. Beside an H, those must also match the metals that hold the electrons in our DFT code. If that leaves no O or no metal, the most changed one is added, which is that within 4 Å whose 1s level the defect moves most, up or down. In, Ga and Zn count as bonded to O within 2.65, 2.35 and 2.5 Å, and to H within 2.45, 2.2 and 2.25, and H to O within 1.3. An initial-state shift can have the wrong sign beside a defect: in our first 450 or so defects, r²SCAN's hole added 0.4 to 1.0 eV at a hydroxyl, and took 0.3 to 1.0 eV from a metal with trapped electrons, 0.2 ± 0.1 from a hydride's metal and 0.1 ± 0.2 from an O beside a vacancy. The few drawn atoms leave the zero of the shifts with a hole unsure by about 0.04 eV, or 8% of a shift of 0.5 eV. In five defects' cells, a cutoff of 600 eV or four k-points moved r²SCAN's shifts by at most 0.01 eV, or 2% of their mean size. Between gases, such shifts were within about 5% of those of PySCF with all electrons, though each metal had only two or three gases. No larger cell was tried, and no second code has repeated a film. Against hydroxyls' measured O 1s shifts in eight crystalline hydroxides and oxyhydroxides, r²SCAN's were 14% (0.16 eV) off on average, mostly too small, which passes our bar of 25%. LAK's and HSE06's were 12% off. In amorphous InGaZnO₄, ZnGa₂O₄ and ZnAl₂O₄, seven separations of O 1s from a metal's line, less the same in that metal's own oxide, were 92% (0.23 eV) off in r²SCAN, which misses that bar, though the sources themselves scatter by 0.1 to 0.3 eV. The shifts of metal–metal bonds in GaSe and InSe had the right sign and were 33% too small, but are too few for a test. No shift at a vacancy or a hydride was checked."], "members": [{"member": "cell 1, site 157, Zn 64 (2 O)", "r²SCAN": 0.66, "LAK": 0.62}, {"member": "cell 1, site 97, Zn 66 (3 O)"}, {"member": "cell 2, site 136, Zn 51 (3 O)", "note": "Its form is shallow in r²SCAN, and may ionise in a larger cell. Its form leaves a lasting rearrangement of the film.", "r²SCAN": -0.76, "LAK": -0.78}, {"member": "cell 2, site 136, Zn 71 (2 O)", "note": "Its form is shallow in r²SCAN, and may ionise in a larger cell. Its form leaves a lasting rearrangement of the film.", "r²SCAN": -0.12}, {"member": "cell 2, site 148, Zn 64 (4 O)", "r²SCAN": -0.29, "HSE06": -0.37}, {"r²SCAN": -0.14, "LAK": -0.18, "HSE06": -0.22}, {"r²SCAN": -0.21, "LAK": -0.22, "HSE06": -0.3}, {"note": "Its form leaves a lasting rearrangement of the film.", "r²SCAN": 0.1, "LAK": 0.1, "HSE06": 0.05}, {"r²SCAN": 0.51, "LAK": 0.5, "HSE06": 0.49}, {"member": "cell 4, site 102, Zn 52 (2 O)", "r²SCAN": 0.29, "LAK": 0.26, "HSE06": 0.26}, {"member": "cell 4, site 106, Zn 60 (3 O)", "LAK": 0.41, "HSE06": 0.43}, {"r²SCAN": -0.44, "LAK": -0.49}, {"note": "Its form leaves a lasting rearrangement of the film.", "HSE06": -0.38}, {"member": "cell 5, site 102, Zn 52 (3 O)", "r²SCAN": -0.09, "LAK": -0.16}, {"member": "cell 5, site 159, Zn 48 (3 O)", "LAK": 0.11}, {"member": "cell 5, site 89, Zn 56 (3 O)", "note": "Its form leaves a lasting rearrangement of the film.", "r²SCAN": 0.3, "LAK": 0.28, "HSE06": 0.29}, {"r²SCAN": 0.07, "LAK": 0.04, "HSE06": 0.03}, {"r²SCAN": -0.01, "LAK": -0.04, "HSE06": -0.05}, {"r²SCAN": 0.18, "LAK": 0.17, "HSE06": 0.16}, {"LAK": -0.22}, {"member": "cell 8, site 111, Zn 51 (3 O)", "note": "Its form leaves a lasting rearrangement of the film.", "LAK": -0.46, "HSE06": -0.46}, {"member": "cell 8, site 121, Zn 70 (3 O)", "r²SCAN": 0.06, "LAK": 0.03, "HSE06": 0.02}]}, {"quantity": "the Ga 2p shift of the most changed metal within 4 Å at charge +2, with the hole, in eV", "methods_and_checks": ["Plane-wave PAW DFT in VASP 6.6.1, with the potentials In_d, Ga_d_GW, Zn, O and H, at 450 eV, in a periodic amorphous cell of about 72 metal atoms, made self-consistent at the one k-point (¼, ¼, ¼). Each run begins with a rough one in PBEsol, which in a charged cell gives a BRMIX warning, as it starts from neutral atoms. Every run is a single point at a structure that r²SCAN relaxed in our DFT code, in a cell that a learned potential had quenched. A defect's structure is a minimum from a search about one site. It needn't be the lowest there, nor its charge the stable one. Its O are matched to the perfect film's by the least movement, which also names any vacant site, and a distance from the defect is from the nearest of that site and its H. r²SCAN and LAK are meta-GGAs, and HSE06 is a screened hybrid. A shift is a core electron's binding energy, as XPS sees it, less its element's mean in the perfect cell. An initial-state shift has no hole, and is that of the depth of r²SCAN's 1s level, for the metals too. A shift with the hole comes from the cost in total energy of taking an electron from one atom's O 1s, In 3d, Ga 2p or Zn 2p shell and out of the cell, while the valence electrons relax, without spin, and the atoms and the other core electrons are held. That cost less the 1s level's depth is set against its mean over eight O, or two atoms of that metal, drawn at random from the perfect cell, and the difference is added to the initial-state shift. A defect's cell is aligned with the perfect one on the levels of the half of the atoms that lie furthest from the defect. The atoms described are any hydroxyl's O, the nearest metal to any H on metal and, where electrons are trapped, the nearby metal or pair of metals whose spheres gain most s electrons in r²SCAN. Beside an H, those must also match the metals that hold the electrons in our DFT code. If that leaves no O or no metal, the most changed one is added, which is that within 4 Å whose 1s level the defect moves most, up or down. In, Ga and Zn count as bonded to O within 2.65, 2.35 and 2.5 Å, and to H within 2.45, 2.2 and 2.25, and H to O within 1.3. An initial-state shift can have the wrong sign beside a defect: in our first 450 or so defects, r²SCAN's hole added 0.4 to 1.0 eV at a hydroxyl, and took 0.3 to 1.0 eV from a metal with trapped electrons, 0.2 ± 0.1 from a hydride's metal and 0.1 ± 0.2 from an O beside a vacancy. The few drawn atoms leave the zero of the shifts with a hole unsure by about 0.04 eV, or 8% of a shift of 0.5 eV. In five defects' cells, a cutoff of 600 eV or four k-points moved r²SCAN's shifts by at most 0.01 eV, or 2% of their mean size. Between gases, such shifts were within about 5% of those of PySCF with all electrons, though each metal had only two or three gases. No larger cell was tried, and no second code has repeated a film. Against hydroxyls' measured O 1s shifts in eight crystalline hydroxides and oxyhydroxides, r²SCAN's were 14% (0.16 eV) off on average, mostly too small, which passes our bar of 25%. LAK's and HSE06's were 12% off. In amorphous InGaZnO₄, ZnGa₂O₄ and ZnAl₂O₄, seven separations of O 1s from a metal's line, less the same in that metal's own oxide, were 92% (0.23 eV) off in r²SCAN, which misses that bar, though the sources themselves scatter by 0.1 to 0.3 eV. The shifts of metal–metal bonds in GaSe and InSe had the right sign and were 33% too small, but are too few for a test. No shift at a vacancy or a hydride was checked."], "members": [{"member": "cell 1, site 81, Ga 44 (4 O)", "r²SCAN": 0.14, "HSE06": 0.17}, {"member": "cell 1, site 98, Ga 41 (4 O)", "note": "Its form leaves a lasting rearrangement of the film.", "r²SCAN": 0.28, "LAK": 0.28}, {"member": "cell 2, site 89, Ga 40 (4 O)", "r²SCAN": 0.8, "LAK": 0.81, "HSE06": 0.9}, {"r²SCAN": 0.7, "LAK": 0.71, "HSE06": 0.77}, {"member": "cell 5, site 102, Ga 44 (5 O)", "note": "Its form leaves a lasting rearrangement of the film.", "r²SCAN": -0.11, "LAK": -0.1, "HSE06": -0.11}, {"member": "cell 5, site 96, Ga 43 (4 O)", "r²SCAN": -0.05, "LAK": -0.06, "HSE06": -0.06}, {"member": "cell 6, site 73, Ga 32 (4 O)", "r²SCAN": 0.85, "LAK": 0.82, "HSE06": 0.91}, {"note": "Its form lies over another that a wider search found at its site.", "r²SCAN": 0.86, "LAK": 0.9, "HSE06": 0.91}, {"note": "Its form leaves a lasting rearrangement of the film.", "r²SCAN": 0.85, "LAK": 0.88}, {"note": "Its form leaves a lasting rearrangement of the film.", "r²SCAN": 0.87, "LAK": 0.79, "HSE06": 0.98}, {"member": "cell 8, site 160, Ga 45 (4 O)", "note": "Its form leaves a lasting rearrangement of the film."}]}, {"quantity": "the Ga 2p shift of a metal that gains s electrons but holds little of the trapped ones at charge 0, with the hole, in eV", "methods_and_checks": ["Plane-wave PAW DFT in VASP 6.6.1, with the potentials In_d, Ga_d_GW, Zn, O and H, at 450 eV, in a periodic amorphous cell of about 72 metal atoms, made self-consistent at the one k-point (¼, ¼, ¼). Each run begins with a rough one in PBEsol, which in a charged cell gives a BRMIX warning, as it starts from neutral atoms. Every run is a single point at a structure that r²SCAN relaxed in our DFT code, in a cell that a learned potential had quenched. A defect's structure is a minimum from a search about one site. It needn't be the lowest there, nor its charge the stable one. Its O are matched to the perfect film's by the least movement, which also names any vacant site, and a distance from the defect is from the nearest of that site and its H. r²SCAN and LAK are meta-GGAs, and HSE06 is a screened hybrid. A shift is a core electron's binding energy, as XPS sees it, less its element's mean in the perfect cell. An initial-state shift has no hole, and is that of the depth of r²SCAN's 1s level, for the metals too. A shift with the hole comes from the cost in total energy of taking an electron from one atom's O 1s, In 3d, Ga 2p or Zn 2p shell and out of the cell, while the valence electrons relax, without spin, and the atoms and the other core electrons are held. That cost less the 1s level's depth is set against its mean over eight O, or two atoms of that metal, drawn at random from the perfect cell, and the difference is added to the initial-state shift. A defect's cell is aligned with the perfect one on the levels of the half of the atoms that lie furthest from the defect. The atoms described are any hydroxyl's O, the nearest metal to any H on metal and, where electrons are trapped, the nearby metal or pair of metals whose spheres gain most s electrons in r²SCAN. Beside an H, those must also match the metals that hold the electrons in our DFT code. If that leaves no O or no metal, the most changed one is added, which is that within 4 Å whose 1s level the defect moves most, up or down. In, Ga and Zn count as bonded to O within 2.65, 2.35 and 2.5 Å, and to H within 2.45, 2.2 and 2.25, and H to O within 1.3. An initial-state shift can have the wrong sign beside a defect: in our first 450 or so defects, r²SCAN's hole added 0.4 to 1.0 eV at a hydroxyl, and took 0.3 to 1.0 eV from a metal with trapped electrons, 0.2 ± 0.1 from a hydride's metal and 0.1 ± 0.2 from an O beside a vacancy. The few drawn atoms leave the zero of the shifts with a hole unsure by about 0.04 eV, or 8% of a shift of 0.5 eV. In five defects' cells, a cutoff of 600 eV or four k-points moved r²SCAN's shifts by at most 0.01 eV, or 2% of their mean size. Between gases, such shifts were within about 5% of those of PySCF with all electrons, though each metal had only two or three gases. No larger cell was tried, and no second code has repeated a film. Against hydroxyls' measured O 1s shifts in eight crystalline hydroxides and oxyhydroxides, r²SCAN's were 14% (0.16 eV) off on average, mostly too small, which passes our bar of 25%. LAK's and HSE06's were 12% off. In amorphous InGaZnO₄, ZnGa₂O₄ and ZnAl₂O₄, seven separations of O 1s from a metal's line, less the same in that metal's own oxide, were 92% (0.23 eV) off in r²SCAN, which misses that bar, though the sources themselves scatter by 0.1 to 0.3 eV. The shifts of metal–metal bonds in GaSe and InSe had the right sign and were 33% too small, but are too few for a test. No shift at a vacancy or a hydride was checked."], "members": [{"LAK": 0.36, "HSE06": 0.37}, {"member": "cell 4, site 136, Ga 31 (5 O)", "note": "Its form is shallow in r²SCAN, and may ionise in a larger cell.", "LAK": -0.36, "HSE06": -0.41}]}]}